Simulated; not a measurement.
{"material": "S in Ta at 450 K", "family": "solutes at the grain boundaries of liners, plugs and other chip metals", "design": {"metal": "Ta", "solute": "S", "kelvin": 450}, "subject": "A solute's segregation to high-angle grain boundaries of a metal", "method": "The DFT code: r²SCAN with PAW at 420 eV and Gaussian smearing of 0.2 eV, extrapolated to none, with spin where the host is Co, and a starting spin on solutes that may keep one. One solute lies in a crystal of 96 to 128 atoms, or at one of three high-angle boundaries in a periodic bicrystal of 80 to 112. The learned potential PET-OMat (or PET-MAD, for Ti, and for O and F in Co, Mo and W) picks up to four sites at each, and DFT relaxes them. The boundaries' widths, the harmonic vibrations and the thermal expansion come from such a potential. White and Coghlan's isotherm combines the sites. Each energy is corrected, from DFT's stress, for the strain that the cell would release if the grain could swell or the boundary widen. The boundary's stiffness is the potential's.", "check_against_measurements": {"summary": "No usable free energy of one solute was found measured in any of these metals, so the checks are on others. On fourteen pairs in Cu, Ni, Al, Pt and Nb, the change between two solutes was 0.28 eV off, against 0.46 for predicting no change, and on ten in Fe it was 0.55 against 0.35, mostly since P and S were 1.1 and 0.7 eV too strong, with nearly every large change in the right direction. The measured values were about 0.6 of ours, so the error grows with the strength. Four pairs in hcp metals were checked, which is too few for a verdict. Ca and Y in Mg (−0.37 and −0.25 eV) were near the −0.32 and −0.27 that we derived from single boundaries' profiles (Mouhib 2024, whose own value from the peak is about −0.16, and Robson 2016). Co and Cr in Zr were too strong by 1.2 and 0.5 eV, against tracer diffusion's −0.07 and 0 (Corvalán Moya 2007), and the cause is unchecked. In an as-grown Ru film, which needn't be at equilibrium, one impurity that segregates in our calculation wasn't enriched at the boundaries (Wang and co-workers). Nothing checks the deepest site or the added volume, and the clean boundaries' energies, which the reports print, failed a check against hot metals, by threefold in W and Mo.", "properties": {"free energy of segregation to the boundaries": {"bar": "unchecked", "least_change_taken_as_resolved": "0.7 eV"}}, "failed": {"a clean boundary's energy": "an error in a change of 0.60 in the logarithm, against a bar of 0.30 and 0.50 for predicting no change"}}, "limits": "Three ordered boundaries stand for a polycrystal's. The sites fill independently, so solutes neither attract nor repel one another, beyond their own images 5 to 10 Å away. Whether the solute would dissolve or precipitate isn't tested. A site is set aside if the boundary rebuilds around it and stays so without the solute. In the small cell one grain can slide about 1 Å towards a solute. Such sites are kept, and their number is rough. A solute with no preference comes out near −0.05 eV, since the sites that are counted can make several monolayers. The boundaries in Ti, hcp Co and Au include twins or other boundaries of low energy, since some that are more general rebuild in the potential. r²SCAN in the DFT code gives hcp Co a fault of −75 mJ/m², against a measured 27 (Korner 1983), and magnetises Pd, which is held nonmagnetic here. The causes are unchecked. A solute with spin starts from one state in each cell, and no lower one is sought. In test cells of non-magnetic metals, of which only Cu's had a grain boundary, other starts lowered none by more than 0.13 eV, except Co in Au (0.7 eV). At the twist boundaries of Ti and hcp Co, the k-mesh lacks some of the cell's symmetry along its long axis, which the DFT code may warn of. The effect wasn't measured.", "values": [{"property": "volume that one dissolved atom adds", "value": 18.387, "unit": "Å³"}, {"property": "free energy of segregation to the boundaries", "value": -3.701, "unit": "eV"}, {"property": "segregation energy at the deepest site that was calculated", "value": -3.437, "unit": "eV"}], "free_energy_of_segregation_eV_by_kelvin": {"400": -3.674, "500": -3.729, "600": -3.785, "700": -3.841, "800": -3.896, "900": -3.951}, "report": "Ta is bcc here, with a = 3.305 Å and a bulk modulus of 202 GPa.\nIn the grain, S (interstitial, 6 neighbours at 2.24–2.40 Å and the next at 3.72) changes the volume by +18.39 Å³, or +102% of one Ta atom's. The learned potential PET-OMat relaxed that cell, and r²SCAN relaxed it further.\nAnother site there (in place of one Ta, 8 neighbours at 2.50–2.90 Å and the next at 3.34) is 0.69 eV higher.\nThe energy to move one S from the grain to each site, without vibrations, so that a negative one attracts it. The learned potential PET-OMat picked and first relaxed these sites, and r²SCAN in the DFT code relaxed them further wherever its forces asked for that. A site's number names a place in that clean boundary, and is the same for every solute in this metal. Its count can take in other sites that are nearly alike.\n  Σ11(332) tilt, clean 1.24 J/m² at 0 K:\n    -1.17 eV, counted as 7.8 sites/nm² (interstitial, with like sites only 3.02 Å apart, 10 neighbours at 2.38–3.21 Å and the next at 3.79)\n    -1.05 eV, counted as 7.8 sites/nm² (in place of one Ta, 0.3 Å from site 1, with like sites only 3.05 Å apart, 10 neighbours at 2.50–3.09 Å and the next at 3.49)\n    -0.82 eV, counted as 7.8 sites/nm² (in place of one Ta, with the grains slid, 7 neighbours at 2.46–2.64 Å and the next at 3.53)\n  Σ5(310) tilt, clean 1.55 J/m² at 0 K:\n    -3.44 eV, counted as 11.6 sites/nm² (interstitial, with the grains slid, 8 neighbours at 2.48–2.56 Å and the next at 3.36)\n    Sites set aside, since the metal stayed rebuilt in the potential once the solute was gone: 1.\n  Σ5(210) tilt, clean 1.50 J/m² at 0 K:\n    -2.67 eV, counted as 4.1 sites/nm² (interstitial, 8 neighbours at 2.47–2.52 Å and the next at 3.26)\n    -1.44 eV, counted as 2.0 sites/nm² (interstitial, with the grains slid, 8 neighbours at 2.40–3.09 Å and the next at 3.82)\n    -1.41 eV, counted as 2.0 sites/nm² (interstitial, with the grains slid, 8 neighbours at 2.37–2.88 Å and the next at 3.68)\n    Sites set aside, since the metal stayed rebuilt in the potential once the solute was gone: 3.\nTo the three boundaries together, at 450 K and a quarter of a monolayer, the free energy of segregation is -3.70 eV. It would be -3.29 without the vibrations and thermal expansion, which are the learned potential's, on the structures that it relaxed.", "cells": [{"cell": "clean grain", "k_mesh": [4, 4, 4], "energy_eV": -1272872.4726593425, "stress_GPa": [[-0.051, 0.0, -0.0], [0.0, -0.051, 0.0], [-0.0, 0.0, -0.051]], "total_site_moment_bohr_magnetons": 0.0, "start_made_by": "the ideal lattice", "start_angstrom": {"symbols": ["Ta", "Ta", "Ta", "Ta", "Ta", "Ta", "Ta", "Ta", "Ta", "Ta", "Ta", "Ta", "Ta", "Ta", "Ta", "Ta", "Ta", "Ta", "Ta", "Ta", "Ta", "Ta", "Ta", "Ta", "Ta", "Ta", "Ta", "Ta", "Ta", "Ta", "Ta", "Ta", "Ta", "Ta", "Ta", "Ta", "Ta", "Ta", "Ta", "Ta", "Ta", "Ta", "Ta", "Ta", "Ta", "Ta", "Ta", "Ta", "Ta", "Ta", "Ta", "Ta", "Ta", "Ta", "Ta", "Ta", "Ta", "Ta", "Ta", "Ta", "Ta", "Ta", "Ta", "Ta", "Ta", "Ta", "Ta", "Ta", "Ta", "Ta", "Ta", "Ta", "Ta", "Ta", "Ta", "Ta", "Ta", "Ta", "Ta", "Ta", "Ta", "Ta", "Ta", "Ta", "Ta", "Ta", "Ta", "Ta", "Ta", "Ta", "Ta", "Ta", "Ta", "Ta", "Ta", "Ta", "Ta", "Ta", "Ta", "Ta", "Ta", "Ta", "Ta", "Ta", "Ta", "Ta", "Ta", "Ta", "Ta", "Ta", "Ta", "Ta", "Ta", "Ta", "Ta", "Ta", "Ta", "Ta", "Ta", "Ta", "Ta", "Ta", "Ta", "Ta", "Ta", "Ta", "Ta", "Ta"], "cell": [[13.2208, 0.0, 0.0], [0.0, 13.2208, 0.0], [0.0, 0.0, 13.2208]], "positions": [[0.0, 0.0, 0.0], [1.6526, 1.6526, 1.6526], [0.0, 0.0, 3.3052], [1.6526, 1.6526, 4.9578], [0.0, 0.0, 6.6104], [1.6526, 1.6526, 8.263], [0.0, 0.0, 9.9156], [1.6526, 1.6526, 11.5682], [0.0, 3.3052, 0.0], [1.6526, 4.9578, 1.6526], [0.0, 3.3052, 3.3052], [1.6526, 4.9578, 4.9578], [0.0, 3.3052, 6.6104], [1.6526, 4.9578, 8.263], [0.0, 3.3052, 9.9156], [1.6526, 4.9578, 11.5682], [0.0, 6.6104, 0.0], [1.6526, 8.263, 1.6526], [0.0, 6.6104, 3.3052], [1.6526, 8.263, 4.9578], [0.0, 6.6104, 6.6104], [1.6526, 8.263, 8.263], [0.0, 6.6104, 9.9156], [1.6526, 8.263, 11.5682], [0.0, 9.9156, 0.0], [1.6526, 11.5682, 1.6526], [0.0, 9.9156, 3.3052], [1.6526, 11.5682, 4.9578], [0.0, 9.9156, 6.6104], [1.6526, 11.5682, 8.263], [0.0, 9.9156, 9.9156], [1.6526, 11.5682, 11.5682], [3.3052, 0.0, 0.0], [4.9578, 1.6526, 1.6526], [3.3052, 0.0, 3.3052], [4.9578, 1.6526, 4.9578], [3.3052, 0.0, 6.6104], [4.9578, 1.6526, 8.263], [3.3052, 0.0, 9.9156], [4.9578, 1.6526, 11.5682], [3.3052, 3.3052, 0.0], [4.9578, 4.9578, 1.6526], [3.3052, 3.3052, 3.3052], [4.9578, 4.9578, 4.9578], [3.3052, 3.3052, 6.6104], [4.9578, 4.9578, 8.263], [3.3052, 3.3052, 9.9156], [4.9578, 4.9578, 11.5682], [3.3052, 6.6104, 0.0], [4.9578, 8.263, 1.6526], [3.3052, 6.6104, 3.3052], [4.9578, 8.263, 4.9578], [3.3052, 6.6104, 6.6104], [4.9578, 8.263, 8.263], [3.3052, 6.6104, 9.9156], [4.9578, 8.263, 11.5682], [3.3052, 9.9156, 0.0], [4.9578, 11.5682, 1.6526], [3.3052, 9.9156, 3.3052], [4.9578, 11.5682, 4.9578], [3.3052, 9.9156, 6.6104], [4.9578, 11.5682, 8.263], [3.3052, 9.9156, 9.9156], [4.9578, 11.5682, 11.5682], [6.6104, 0.0, 0.0], [8.263, 1.6526, 1.6526], [6.6104, 0.0, 3.3052], [8.263, 1.6526, 4.9578], [6.6104, 0.0, 6.6104], [8.263, 1.6526, 8.263], [6.6104, 0.0, 9.9156], [8.263, 1.6526, 11.5682], [6.6104, 3.3052, 0.0], [8.263, 4.9578, 1.6526], [6.6104, 3.3052, 3.3052], [8.263, 4.9578, 4.9578], [6.6104, 3.3052, 6.6104], [8.263, 4.9578, 8.263], [6.6104, 3.3052, 9.9156], [8.263, 4.9578, 11.5682], [6.6104, 6.6104, 0.0], [8.263, 8.263, 1.6526], [6.6104, 6.6104, 3.3052], [8.263, 8.263, 4.9578], [6.6104, 6.6104, 6.6104], [8.263, 8.263, 8.263], [6.6104, 6.6104, 9.9156], [8.263, 8.263, 11.5682], [6.6104, 9.9156, 0.0], [8.263, 11.5682, 1.6526], [6.6104, 9.9156, 3.3052], [8.263, 11.5682, 4.9578], [6.6104, 9.9156, 6.6104], [8.263, 11.5682, 8.263], [6.6104, 9.9156, 9.9156], [8.263, 11.5682, 11.5682], [9.9156, 0.0, 0.0], [11.5682, 1.6526, 1.6526], [9.9156, 0.0, 3.3052], [11.5682, 1.6526, 4.9578], [9.9156, 0.0, 6.6104], [11.5682, 1.6526, 8.263], [9.9156, 0.0, 9.9156], [11.5682, 1.6526, 11.5682], [9.9156, 3.3052, 0.0], [11.5682, 4.9578, 1.6526], [9.9156, 3.3052, 3.3052], [11.5682, 4.9578, 4.9578], [9.9156, 3.3052, 6.6104], [11.5682, 4.9578, 8.263], [9.9156, 3.3052, 9.9156], [11.5682, 4.9578, 11.5682], [9.9156, 6.6104, 0.0], [11.5682, 8.263, 1.6526], [9.9156, 6.6104, 3.3052], [11.5682, 8.263, 4.9578], [9.9156, 6.6104, 6.6104], [11.5682, 8.263, 8.263], [9.9156, 6.6104, 9.9156], [11.5682, 8.263, 11.5682], [9.9156, 9.9156, 0.0], [11.5682, 11.5682, 1.6526], [9.9156, 9.9156, 3.3052], [11.5682, 11.5682, 4.9578], [9.9156, 9.9156, 6.6104], [11.5682, 11.5682, 8.263], [9.9156, 9.9156, 9.9156], [11.5682, 11.5682, 11.5682]]}, "relaxed_by_dft_angstrom": {"symbols": ["Ta", "Ta", "Ta", "Ta", "Ta", "Ta", "Ta", "Ta", "Ta", "Ta", "Ta", "Ta", "Ta", "Ta", "Ta", "Ta", "Ta", "Ta", "Ta", "Ta", "Ta", "Ta", "Ta", "Ta", "Ta", "Ta", "Ta", "Ta", "Ta", "Ta", "Ta", "Ta", "Ta", "Ta", "Ta", "Ta", "Ta", "Ta", "Ta", "Ta", "Ta", "Ta", "Ta", "Ta", "Ta", "Ta", "Ta", "Ta", "Ta", "Ta", "Ta", "Ta", "Ta", "Ta", "Ta", "Ta", "Ta", "Ta", "Ta", "Ta", "Ta", "Ta", "Ta", "Ta", "Ta", "Ta", "Ta", "Ta", "Ta", "Ta", "Ta", "Ta", "Ta", "Ta", "Ta", "Ta", "Ta", "Ta", "Ta", "Ta", "Ta", "Ta", "Ta", "Ta", "Ta", "Ta", "Ta", "Ta", "Ta", "Ta", "Ta", "Ta", "Ta", "Ta", "Ta", "Ta", "Ta", "Ta", "Ta", "Ta", "Ta", "Ta", "Ta", "Ta", "Ta", "Ta", "Ta", "Ta", "Ta", "Ta", "Ta", "Ta", "Ta", "Ta", "Ta", "Ta", "Ta", "Ta", "Ta", "Ta", "Ta", "Ta", "Ta", "Ta", "Ta", "Ta", "Ta", "Ta"], "cell": [[13.2208, 0.0, 0.0], [0.0, 13.2208, 0.0], [0.0, 0.0, 13.2208]], "positions": [[-0.0, -0.0, -0.0], [1.6526, 1.6526, 1.6526], [-0.0, -0.0, 3.3052], [1.6526, 1.6526, 4.9578], [-0.0, -0.0, 6.6104], [1.6526, 1.6526, 8.263], [-0.0, -0.0, 9.9156], [1.6526, 1.6526, 11.5682], [-0.0, 3.3052, -0.0], [1.6526, 4.9578, 1.6526], [-0.0, 3.3052, 3.3052], [1.6526, 4.9578, 4.9578], [-0.0, 3.3052, 6.6104], [1.6526, 4.9578, 8.263], [-0.0, 3.3052, 9.9156], [1.6526, 4.9578, 11.5682], [-0.0, 6.6104, -0.0], [1.6526, 8.263, 1.6526], [-0.0, 6.6104, 3.3052], [1.6526, 8.263, 4.9578], [-0.0, 6.6104, 6.6104], [1.6526, 8.263, 8.263], [-0.0, 6.6104, 9.9156], [1.6526, 8.263, 11.5682], [-0.0, 9.9156, -0.0], [1.6526, 11.5682, 1.6526], [-0.0, 9.9156, 3.3052], [1.6526, 11.5682, 4.9578], [-0.0, 9.9156, 6.6104], [1.6526, 11.5682, 8.263], [-0.0, 9.9156, 9.9156], [1.6526, 11.5682, 11.5682], [3.3052, -0.0, -0.0], [4.9578, 1.6526, 1.6526], [3.3052, -0.0, 3.3052], [4.9578, 1.6526, 4.9578], [3.3052, -0.0, 6.6104], [4.9578, 1.6526, 8.263], [3.3052, -0.0, 9.9156], [4.9578, 1.6526, 11.5682], [3.3052, 3.3052, -0.0], [4.9578, 4.9578, 1.6526], [3.3052, 3.3052, 3.3052], [4.9578, 4.9578, 4.9578], [3.3052, 3.3052, 6.6104], [4.9578, 4.9578, 8.263], [3.3052, 3.3052, 9.9156], [4.9578, 4.9578, 11.5682], [3.3052, 6.6104, -0.0], [4.9578, 8.263, 1.6526], [3.3052, 6.6104, 3.3052], [4.9578, 8.263, 4.9578], [3.3052, 6.6104, 6.6104], [4.9578, 8.263, 8.263], [3.3052, 6.6104, 9.9156], [4.9578, 8.263, 11.5682], [3.3052, 9.9156, -0.0], [4.9578, 11.5682, 1.6526], [3.3052, 9.9156, 3.3052], [4.9578, 11.5682, 4.9578], [3.3052, 9.9156, 6.6104], [4.9578, 11.5682, 8.263], [3.3052, 9.9156, 9.9156], [4.9578, 11.5682, 11.5682], [6.6104, -0.0, -0.0], [8.263, 1.6526, 1.6526], [6.6104, -0.0, 3.3052], [8.263, 1.6526, 4.9578], [6.6104, -0.0, 6.6104], [8.263, 1.6526, 8.263], [6.6104, -0.0, 9.9156], [8.263, 1.6526, 11.5682], [6.6104, 3.3052, -0.0], [8.263, 4.9578, 1.6526], [6.6104, 3.3052, 3.3052], [8.263, 4.9578, 4.9578], [6.6104, 3.3052, 6.6104], [8.263, 4.9578, 8.263], [6.6104, 3.3052, 9.9156], [8.263, 4.9578, 11.5682], [6.6104, 6.6104, -0.0], [8.263, 8.263, 1.6526], [6.6104, 6.6104, 3.3052], [8.263, 8.263, 4.9578], [6.6104, 6.6104, 6.6104], [8.263, 8.263, 8.263], [6.6104, 6.6104, 9.9156], [8.263, 8.263, 11.5682], [6.6104, 9.9156, -0.0], [8.263, 11.5682, 1.6526], [6.6104, 9.9156, 3.3052], [8.263, 11.5682, 4.9578], [6.6104, 9.9156, 6.6104], [8.263, 11.5682, 8.263], [6.6104, 9.9156, 9.9156], [8.263, 11.5682, 11.5682], [9.9156, -0.0, -0.0], [11.5682, 1.6526, 1.6526], [9.9156, -0.0, 3.3052], [11.5682, 1.6526, 4.9578], [9.9156, -0.0, 6.6104], [11.5682, 1.6526, 8.263], [9.9156, -0.0, 9.9156], [11.5682, 1.6526, 11.5682], [9.9156, 3.3052, -0.0], [11.5682, 4.9578, 1.6526], [9.9156, 3.3052, 3.3052], [11.5682, 4.9578, 4.9578], [9.9156, 3.3052, 6.6104], [11.5682, 4.9578, 8.263], [9.9156, 3.3052, 9.9156], [11.5682, 4.9578, 11.5682], [9.9156, 6.6104, -0.0], [11.5682, 8.263, 1.6526], [9.9156, 6.6104, 3.3052], [11.5682, 8.263, 4.9578], [9.9156, 6.6104, 6.6104], [11.5682, 8.263, 8.263], [9.9156, 6.6104, 9.9156], [11.5682, 8.263, 11.5682], [9.9156, 9.9156, -0.0], [11.5682, 11.5682, 1.6526], [9.9156, 9.9156, 3.3052], [11.5682, 11.5682, 4.9578], [9.9156, 9.9156, 6.6104], [11.5682, 11.5682, 8.263], [9.9156, 9.9156, 9.9156], [11.5682, 11.5682, 11.5682]]}}, {"cell": "grain with one S", "site": "interstitial, 6 neighbours at 2.24–2.40 Å and the next at 3.72", "energy_from_the_grain_eV": 0.0, "k_mesh": [4, 4, 4], "energy_eV": -1273778.8375507158, "stress_GPa": [[-2.0973, 0.0, -0.0], [0.0, -1.4424, -0.0], [-0.0, -0.0, -1.4424]], "total_site_moment_bohr_magnetons": 0.0, "start_made_by": "relaxation in the learned potential PET-OMat", "start_angstrom": {"symbols": ["Ta", "Ta", "Ta", "Ta", "Ta", "Ta", "Ta", "Ta", "Ta", "Ta", "Ta", "Ta", "Ta", "Ta", "Ta", "Ta", "Ta", "Ta", "Ta", "Ta", "Ta", "Ta", "Ta", "Ta", "Ta", "Ta", "Ta", "Ta", "Ta", "Ta", "Ta", "Ta", "Ta", "Ta", "Ta", "Ta", "Ta", "Ta", "Ta", "Ta", "Ta", "Ta", "Ta", "Ta", "Ta", "Ta", "Ta", "Ta", "Ta", "Ta", "Ta", "Ta", "Ta", "Ta", "Ta", "Ta", "Ta", "Ta", "Ta", "Ta", "Ta", "Ta", "Ta", "Ta", "Ta", "Ta", "Ta", "Ta", "Ta", "Ta", "Ta", "Ta", "Ta", "Ta", "Ta", "Ta", "Ta", "Ta", "Ta", "Ta", "Ta", "Ta", "Ta", "Ta", "Ta", "Ta", "Ta", "Ta", "Ta", "Ta", "Ta", "Ta", "Ta", "Ta", "Ta", "Ta", "Ta", "Ta", "Ta", "Ta", "Ta", "Ta", "Ta", "Ta", "Ta", "Ta", "Ta", "Ta", "Ta", "Ta", "Ta", "Ta", "Ta", "Ta", "Ta", "Ta", "Ta", "Ta", "Ta", "Ta", "Ta", "Ta", "Ta", "Ta", "Ta", "Ta", "Ta", "Ta", "S"], "cell": [[13.2208, 0.0, 0.0], [0.0, 13.2208, 0.0], [0.0, 0.0, 13.2208]], "positions": [[-0.577172, 0.001288, 0.004481], [1.653246, 1.691013, 1.694207], [-0.035446, 0.001288, 3.318047], [1.653246, 1.650465, 4.947661], [0.015457, 0.001288, 6.614881], [1.653246, 1.650465, 8.282102], [-0.035446, 0.001288, 9.911716], [1.653246, 1.691013, 11.535556], [-0.035446, 3.314854, 0.004481], [1.653246, 4.944467, 1.653659], [0.002904, 3.324453, 3.327647], [1.653246, 4.963113, 4.966307], [0.011178, 3.303081, 6.614881], [1.653246, 4.963113, 8.263456], [0.002904, 3.324453, 9.902116], [1.653246, 4.944467, 11.576104], [0.015457, 6.611688, 0.004481], [1.653246, 8.278909, 1.653659], [0.011178, 6.611688, 3.306275], [1.653246, 8.260263, 4.966307], [0.002895, 6.611688, 6.614881], [1.653246, 8.260263, 8.263456], [0.011178, 6.611688, 9.923488], [1.653246, 8.278909, 11.576104], [-0.035446, 9.908522, 0.004481], [1.653246, 11.532362, 1.694207], [0.002904, 9.898923, 3.327647], [1.653246, 11.572911, 4.947661], [0.011178, 9.920295, 6.614881], [1.653246, 11.572911, 8.282102], [0.002904, 9.898923, 9.902116], [1.653246, 11.532362, 11.535556], [3.883665, 0.001288, 0.004481], [5.052395, 1.729504, 1.732698], [3.341939, 0.001288, 3.318047], [4.951391, 1.650505, 4.976916], [3.291036, 0.001288, 6.614881], [4.951391, 1.650505, 8.252847], [3.341939, 0.001288, 9.911716], [5.052395, 1.729504, 11.497065], [3.341939, 3.314854, 0.004481], [4.951391, 4.973722, 1.653698], [3.303589, 3.324453, 3.327647], [4.94917, 4.963217, 4.96641], [3.295315, 3.303081, 6.614881], [4.94917, 4.963217, 8.263353], [3.303589, 3.324453, 9.902116], [4.951391, 4.973722, 11.576065], [3.291036, 6.611688, 0.004481], [4.951391, 8.249654, 1.653698], [3.295315, 6.611688, 3.306275], [4.94917, 8.260159, 4.96641], [3.303598, 6.611688, 6.614881], [4.94917, 8.260159, 8.263353], [3.295315, 6.611688, 9.923488], [4.951391, 8.249654, 11.576065], [3.341939, 9.908522, 0.004481], [5.052395, 11.493872, 1.732698], [3.303589, 9.898923, 3.327647], [4.951391, 11.572871, 4.976916], [3.295315, 9.920295, 6.614881], [4.951391, 11.572871, 8.252847], [3.303589, 9.898923, 9.902116], [5.052395, 11.493872, 11.497065], [6.702157, 0.001288, 0.004481], [8.263646, 1.683247, 1.686441], [6.640745, 0.001288, 3.354129], [8.263646, 1.656683, 4.983507], [6.607476, 0.001288, 6.614881], [8.263646, 1.656683, 8.246256], [6.640745, 0.001288, 9.875634], [8.263646, 1.683247, 11.543322], [6.640745, 3.350935, 0.004481], [8.263646, 4.980314, 1.659876], [6.62188, 3.330651, 3.333844], [8.263646, 4.969002, 4.972195], [6.605186, 3.3127, 6.614881], [8.263646, 4.969002, 8.257568], [6.62188, 3.330651, 9.895919], [8.263646, 4.980314, 11.569887], [6.607476, 6.611688, 0.004481], [8.263646, 8.243062, 1.659876], [6.605186, 6.611688, 3.315894], [8.263646, 8.254374, 4.972195], [6.600731, 6.611688, 6.614881], [8.263646, 8.254374, 8.257568], [6.605186, 6.611688, 9.913869], [8.263646, 8.243062, 11.569887], [6.640745, 9.872441, 0.004481], [8.263646, 11.540129, 1.686441], [6.62188, 9.892725, 3.333844], [8.263646, 11.566693, 4.983507], [6.605186, 9.910676, 6.614881], [8.263646, 11.566693, 8.246256], [6.62188, 9.892725, 9.895919], [8.263646, 11.540129, 11.543322], [9.825136, 0.001288, 0.004481], [11.474898, 1.729504, 1.732698], [9.886548, 0.001288, 3.354129], [11.575902, 1.650505, 4.976916], [9.919817, 0.001288, 6.614881], [11.575902, 1.650505, 8.252847], [9.886548, 0.001288, 9.875634], [11.474898, 1.729504, 11.497065], [9.886548, 3.350935, 0.004481], [11.575902, 4.973722, 1.653698], [9.905413, 3.330651, 3.333844], [11.578123, 4.963217, 4.96641], [9.922107, 3.3127, 6.614881], [11.578123, 4.963217, 8.263353], [9.905413, 3.330651, 9.895919], [11.575902, 4.973722, 11.576065], [9.919817, 6.611688, 0.004481], [11.575902, 8.249654, 1.653698], [9.922107, 6.611688, 3.315894], [11.578123, 8.260159, 4.96641], [9.926562, 6.611688, 6.614881], [11.578123, 8.260159, 8.263353], [9.922107, 6.611688, 9.913869], [11.575902, 8.249654, 11.576065], [9.886548, 9.872441, 0.004481], [11.474898, 11.493872, 1.732698], [9.905413, 9.892725, 3.333844], [11.575902, 11.572871, 4.976916], [9.922107, 9.910676, 6.614881], [11.575902, 11.572871, 8.252847], [9.905413, 9.892725, 9.895919], [11.474898, 11.493872, 11.497065], [1.653246, 0.001288, 0.004481]]}, "relaxed_by_dft_angstrom": {"symbols": ["Ta", "Ta", "Ta", "Ta", "Ta", "Ta", "Ta", "Ta", "Ta", "Ta", "Ta", "Ta", "Ta", "Ta", "Ta", "Ta", "Ta", "Ta", "Ta", "Ta", "Ta", "Ta", "Ta", "Ta", "Ta", "Ta", "Ta", "Ta", "Ta", "Ta", "Ta", "Ta", "Ta", "Ta", "Ta", "Ta", "Ta", "Ta", "Ta", "Ta", "Ta", "Ta", "Ta", "Ta", "Ta", "Ta", "Ta", "Ta", "Ta", "Ta", "Ta", "Ta", "Ta", "Ta", "Ta", "Ta", "Ta", "Ta", "Ta", "Ta", "Ta", "Ta", "Ta", "Ta", "Ta", "Ta", "Ta", "Ta", "Ta", "Ta", "Ta", "Ta", "Ta", "Ta", "Ta", "Ta", "Ta", "Ta", "Ta", "Ta", "Ta", "Ta", "Ta", "Ta", "Ta", "Ta", "Ta", "Ta", "Ta", "Ta", "Ta", "Ta", "Ta", "Ta", "Ta", "Ta", "Ta", "Ta", "Ta", "Ta", "Ta", "Ta", "Ta", "Ta", "Ta", "Ta", "Ta", "Ta", "Ta", "Ta", "Ta", "Ta", "Ta", "Ta", "Ta", "Ta", "Ta", "Ta", "Ta", "Ta", "Ta", "Ta", "Ta", "Ta", "Ta", "Ta", "Ta", "Ta", "S"], "cell": [[13.2208, 0.0, 0.0], [0.0, 13.2208, 0.0], [0.0, 0.0, 13.2208]], "positions": [[-0.581951, 0.001288, 0.004481], [1.653246, 1.696835, 1.700029], [-0.024003, 0.001288, 3.32312], [1.653246, 1.655791, 4.953654], [0.015305, 0.001288, 6.614881], [1.653246, 1.655791, 8.276108], [-0.024003, 0.001288, 9.906642], [1.653246, 1.696835, 11.529734], [-0.024003, 3.319927, 0.004481], [1.653246, 4.950461, 1.658984], [-0.005882, 3.328537, 3.331731], [1.653246, 4.963977, 4.967171], [0.010834, 3.302125, 6.614881], [1.653246, 4.963977, 8.262592], [-0.005882, 3.328537, 9.898032], [1.653246, 4.950461, 11.570779], [0.015305, 6.611688, 0.004481], [1.653246, 8.272915, 1.658984], [0.010834, 6.611688, 3.305319], [1.653246, 8.259399, 4.967171], [0.000735, 6.611688, 6.614881], [1.653246, 8.259399, 8.262592], [0.010834, 6.611688, 9.924444], [1.653246, 8.272915, 11.570779], [-0.024003, 9.903449, 0.004481], [1.653246, 11.526541, 1.700029], [-0.005882, 9.894839, 3.331731], [1.653246, 11.567585, 4.953654], [0.010834, 9.921251, 6.614881], [1.653246, 11.567585, 8.276108], [-0.005882, 9.894839, 9.898032], [1.653246, 11.526541, 11.529734], [3.888444, 0.001288, 0.004481], [5.058269, 1.726058, 1.729251], [3.330496, 0.001288, 3.32312], [4.949727, 1.651715, 4.977394], [3.291188, 0.001288, 6.614881], [4.949727, 1.651715, 8.252369], [3.330496, 0.001288, 9.906642], [5.058269, 1.726058, 11.500512], [3.330496, 3.319927, 0.004481], [4.949727, 4.9742, 1.654908], [3.312374, 3.328537, 3.331731], [4.95126, 4.963375, 4.966568], [3.295658, 3.302125, 6.614881], [4.95126, 4.963375, 8.263195], [3.312374, 3.328537, 9.898032], [4.949727, 4.9742, 11.574854], [3.291188, 6.611688, 0.004481], [4.949727, 8.249176, 1.654908], [3.295658, 6.611688, 3.305319], [4.95126, 8.260001, 4.966568], [3.305757, 6.611688, 6.614881], [4.95126, 8.260001, 8.263195], [3.295658, 6.611688, 9.924444], [4.949727, 8.249176, 11.574854], [3.330496, 9.903449, 0.004481], [5.058269, 11.497318, 1.729251], [3.312374, 9.894839, 3.331731], [4.949727, 11.571661, 4.977394], [3.295658, 9.921251, 6.614881], [4.949727, 11.571661, 8.252369], [3.312374, 9.894839, 9.898032], [5.058269, 11.497318, 11.500512], [6.72189, 0.001288, 0.004481], [8.263646, 1.691701, 1.694894], [6.636066, 0.001288, 3.352436], [8.263646, 1.65045, 4.985249], [6.603183, 0.001288, 6.614881], [8.263646, 1.65045, 8.244513], [6.636066, 0.001288, 9.877327], [8.263646, 1.691701, 11.534869], [6.636066, 3.349243, 0.004481], [8.263646, 4.982056, 1.653644], [6.622558, 3.332565, 3.335759], [8.263646, 4.969433, 4.972627], [6.605584, 3.311671, 6.614881], [8.263646, 4.969433, 8.257136], [6.622558, 3.332565, 9.894004], [8.263646, 4.982056, 11.576119], [6.603183, 6.611688, 0.004481], [8.263646, 8.24132, 1.653644], [6.605584, 6.611688, 3.314865], [8.263646, 8.253943, 4.972627], [6.601313, 6.611688, 6.614881], [8.263646, 8.253943, 8.257136], [6.605584, 6.611688, 9.914898], [8.263646, 8.24132, 11.576119], [6.636066, 9.874133, 0.004481], [8.263646, 11.531675, 1.694894], [6.622558, 9.890811, 3.335759], [8.263646, 11.572926, 4.985249], [6.605584, 9.911705, 6.614881], [8.263646, 11.572926, 8.244513], [6.622558, 9.890811, 9.894004], [8.263646, 11.531675, 11.534869], [9.805403, 0.001288, 0.004481], [11.469024, 1.726058, 1.729251], [9.891227, 0.001288, 3.352436], [11.577566, 1.651715, 4.977394], [9.92411, 0.001288, 6.614881], [11.577566, 1.651715, 8.252369], [9.891227, 0.001288, 9.877327], [11.469024, 1.726058, 11.500512], [9.891227, 3.349243, 0.004481], [11.577566, 4.9742, 1.654908], [9.904735, 3.332565, 3.335759], [11.576033, 4.963375, 4.966568], [9.921709, 3.311671, 6.614881], [11.576033, 4.963375, 8.263195], [9.904735, 3.332565, 9.894004], [11.577566, 4.9742, 11.574854], [9.92411, 6.611688, 0.004481], [11.577566, 8.249176, 1.654908], [9.921709, 6.611688, 3.314865], [11.576033, 8.260001, 4.966568], [9.92598, 6.611688, 6.614881], [11.576033, 8.260001, 8.263195], [9.921709, 6.611688, 9.914898], [11.577566, 8.249176, 11.574854], [9.891227, 9.874133, 0.004481], [11.469024, 11.497318, 1.729251], [9.904735, 9.890811, 3.335759], [11.577566, 11.571661, 4.977394], [9.921709, 9.911705, 6.614881], [11.577566, 11.571661, 8.252369], [9.904735, 9.890811, 9.894004], [11.469024, 11.497318, 11.500512], [1.653246, 0.001288, 0.004481]]}}, {"cell": "grain with one S", "site": "in place of one Ta, 8 neighbours at 2.50–2.90 Å and the next at 3.34", "energy_from_the_grain_eV": 0.688, "k_mesh": [4, 4, 4], "energy_eV": -1263833.923494183, "stress_GPa": [[0.2283, 0.322, -0.0], [0.322, 0.2283, -0.0], [-0.0, -0.0, 0.1313]], "total_site_moment_bohr_magnetons": 0.0, "start_made_by": "relaxation in the learned potential PET-OMat", "start_angstrom": {"symbols": ["S", "Ta", "Ta", "Ta", "Ta", "Ta", "Ta", "Ta", "Ta", "Ta", "Ta", "Ta", "Ta", "Ta", "Ta", "Ta", "Ta", "Ta", "Ta", "Ta", "Ta", "Ta", "Ta", "Ta", "Ta", "Ta", "Ta", "Ta", "Ta", "Ta", "Ta", "Ta", "Ta", "Ta", "Ta", "Ta", "Ta", "Ta", "Ta", "Ta", "Ta", "Ta", "Ta", "Ta", "Ta", "Ta", "Ta", "Ta", "Ta", "Ta", "Ta", "Ta", "Ta", "Ta", "Ta", "Ta", "Ta", "Ta", "Ta", "Ta", "Ta", "Ta", "Ta", "Ta", "Ta", "Ta", "Ta", "Ta", "Ta", "Ta", "Ta", "Ta", "Ta", "Ta", "Ta", "Ta", "Ta", "Ta", "Ta", "Ta", "Ta", "Ta", "Ta", "Ta", "Ta", "Ta", "Ta", "Ta", "Ta", "Ta", "Ta", "Ta", "Ta", "Ta", "Ta", "Ta", "Ta", "Ta", "Ta", "Ta", "Ta", "Ta", "Ta", "Ta", "Ta", "Ta", "Ta", "Ta", "Ta", "Ta", "Ta", "Ta", "Ta", "Ta", "Ta", "Ta", "Ta", "Ta", "Ta", "Ta", "Ta", "Ta", "Ta", "Ta", "Ta", "Ta", "Ta", "Ta"], "cell": [[13.2208, 0.0, 0.0], [0.0, 13.2208, 0.0], [0.0, 0.0, 13.2208]], "positions": [[0.44504, -0.443227, 0.004553], [1.54266, 1.593796, 1.597238], [-0.006554, 0.008367, 3.393705], [1.641478, 1.659721, 4.954906], [-0.01021, 0.012023, 6.614953], [1.641478, 1.659721, 8.275], [-0.006554, 0.008367, 9.836201], [1.54266, 1.593796, 11.632668], [-0.044036, 3.410171, 0.004553], [1.644118, 4.958719, 1.665122], [-0.01565, 3.295968, 3.284198], [1.640952, 4.951219, 4.959157], [-0.012137, 3.308273, 6.614953], [1.640952, 4.951219, 8.270748], [-0.01565, 3.295968, 9.945708], [1.644118, 4.958719, 11.564784], [-0.0086, 6.631322, 0.004553], [1.663661, 8.271093, 1.664031], [-0.003425, 6.623745, 3.303684], [1.651707, 8.249575, 4.968227], [-0.003043, 6.612567, 6.614953], [1.651707, 8.249575, 8.261679], [-0.003425, 6.623745, 9.926222], [1.663661, 8.271093, 11.565874], [0.041915, 9.916542, 0.004553], [1.721952, 11.500661, 1.738555], [0.000907, 9.93671, 3.311209], [1.67084, 11.551773, 4.973736], [0.00304, 9.920358, 6.614953], [1.67084, 11.551773, 8.25617], [0.000907, 9.93671, 9.918697], [1.721952, 11.500661, 11.49135], [3.30607, -0.040103, 0.004553], [4.916245, 1.641225, 1.64952], [3.285903, 0.000906, 3.311209], [4.943429, 1.648631, 4.957015], [3.302255, -0.001227, 6.614953], [4.943429, 1.648631, 8.272891], [3.285903, 0.000906, 9.918697], [4.916245, 1.641225, 11.580385], [3.234315, 3.265807, 0.004553], [4.938069, 4.942229, 1.650757], [3.268532, 3.285622, 3.288811], [4.946286, 4.944648, 4.958141], [3.290087, 3.296179, 6.614953], [4.946286, 4.944648, 8.271764], [3.268532, 3.285622, 9.941094], [4.938069, 4.942229, 11.579149], [3.29872, 6.600657, 0.004553], [4.975539, 8.247073, 1.654604], [3.30325, 6.592676, 3.307927], [4.974219, 8.248393, 4.966026], [3.307193, 6.594987, 6.614953], [4.974219, 8.248393, 8.26388], [3.30325, 6.592676, 9.921979], [4.975539, 8.247073, 11.575302], [3.334564, 9.888049, 0.004553], [4.951519, 11.558951, 1.664031], [3.343304, 9.879309, 3.342514], [4.973037, 11.570905, 4.968227], [3.318637, 9.903975, 6.614953], [4.973037, 11.570905, 8.261679], [3.343304, 9.879309, 9.887392], [4.951519, 11.558951, 11.565874], [6.591291, 0.010413, 0.004553], [8.242099, 1.682718, 1.668196], [6.598868, 0.005238, 3.303684], [8.253261, 1.658741, 4.959572], [6.610046, 0.004856, 6.614953], [8.253261, 1.658741, 8.270333], [6.598868, 0.005238, 9.926222], [8.242099, 1.682718, 11.56171], [6.576572, 3.302242, 0.004553], [8.249194, 4.973418, 1.654312], [6.587187, 3.304841, 3.305098], [8.259153, 4.963459, 4.957329], [6.599634, 3.30997, 6.614953], [8.259153, 4.963459, 8.272577], [6.587187, 3.304841, 9.924807], [8.249194, 4.973418, 11.575594], [6.61088, 6.611733, 0.004553], [8.280383, 8.284544, 1.650757], [6.613925, 6.608688, 3.310844], [8.277964, 8.276326, 4.958141], [6.617805, 6.604807, 6.614953], [8.277964, 8.276326, 8.271764], [6.613925, 6.608688, 9.919061], [8.280383, 8.284544, 11.579149], [6.621955, 9.923892, 0.004553], [8.263894, 11.578494, 1.665122], [6.629936, 9.919363, 3.307927], [8.271394, 11.581661, 4.959157], [6.627626, 9.915419, 6.614953], [8.271394, 11.581661, 8.270748], [6.629936, 9.919363, 9.921979], [8.263894, 11.578494, 11.564784], [9.812442, 0.045848, 0.004553], [11.567932, 1.65468, 1.616357], [9.926645, 0.017462, 3.284198], [11.547989, 1.674623, 4.956759], [9.914339, 0.01395, 6.614953], [11.547989, 1.674623, 8.273146], [9.926645, 0.017462, 9.945708], [11.567932, 1.65468, 11.613549], [9.903447, 3.319166, 0.004553], [11.539894, 4.980514, 1.668196], [9.908329, 3.314283, 3.300052], [11.563871, 4.969351, 4.959572], [9.90576, 3.316853, 6.614953], [11.563871, 4.969351, 8.270333], [9.908329, 3.314283, 9.929854], [11.539894, 4.980514, 11.56171], [9.92037, 6.646041, 0.004553], [11.581387, 8.306367, 1.64952], [9.917772, 6.635425, 3.305098], [11.573982, 8.279183, 4.957015], [9.912642, 6.622978, 6.614953], [11.573982, 8.279183, 8.272891], [9.917772, 6.635425, 9.924807], [11.581387, 8.306367, 11.580385], [9.956805, 9.988297, 0.004553], [11.628816, 11.679952, 1.597238], [9.936991, 9.95408, 3.288811], [11.562891, 11.581134, 4.954906], [9.926434, 9.932526, 6.614953], [11.562891, 11.581134, 8.275], [9.936991, 9.95408, 9.941094], [11.628816, 11.679952, 11.632668]]}, "relaxed_by_dft_angstrom": {"symbols": ["S", "Ta", "Ta", "Ta", "Ta", "Ta", "Ta", "Ta", "Ta", "Ta", "Ta", "Ta", "Ta", "Ta", "Ta", "Ta", "Ta", "Ta", "Ta", "Ta", "Ta", "Ta", "Ta", "Ta", "Ta", "Ta", "Ta", "Ta", "Ta", "Ta", "Ta", "Ta", "Ta", "Ta", "Ta", "Ta", "Ta", "Ta", "Ta", "Ta", "Ta", "Ta", "Ta", "Ta", "Ta", "Ta", "Ta", "Ta", "Ta", "Ta", "Ta", "Ta", "Ta", "Ta", "Ta", "Ta", "Ta", "Ta", "Ta", "Ta", "Ta", "Ta", "Ta", "Ta", "Ta", "Ta", "Ta", "Ta", "Ta", "Ta", "Ta", "Ta", "Ta", "Ta", "Ta", "Ta", "Ta", "Ta", "Ta", "Ta", "Ta", "Ta", "Ta", "Ta", "Ta", "Ta", "Ta", "Ta", "Ta", "Ta", "Ta", "Ta", "Ta", "Ta", "Ta", "Ta", "Ta", "Ta", "Ta", "Ta", "Ta", "Ta", "Ta", "Ta", "Ta", "Ta", "Ta", "Ta", "Ta", "Ta", "Ta", "Ta", "Ta", "Ta", "Ta", "Ta", "Ta", "Ta", "Ta", "Ta", "Ta", "Ta", "Ta", "Ta", "Ta", "Ta", "Ta", "Ta"], "cell": [[13.2208, 0.0, 0.0], [0.0, 13.2208, 0.0], [0.0, 0.0, 13.2208]], "positions": [[0.432657, -0.430844, 0.004553], [1.558641, 1.603881, 1.606616], [-0.001425, 0.003237, 3.392997], [1.641312, 1.662174, 4.950809], [-0.013809, 0.015622, 6.614953], [1.641312, 1.662174, 8.279096], [-0.001425, 0.003237, 9.836908], [1.558641, 1.603881, 11.62329], [-0.031156, 3.425515, 0.004553], [1.642869, 4.966108, 1.664763], [-0.012648, 3.293471, 3.275625], [1.641951, 4.947797, 4.955132], [-0.010367, 3.302701, 6.614953], [1.641951, 4.947797, 8.274774], [-0.012648, 3.293471, 9.95428], [1.642869, 4.966108, 11.565143], [-0.013105, 6.632507, 0.004553], [1.658036, 8.270354, 1.663524], [-0.006346, 6.622216, 3.302135], [1.650971, 8.253904, 4.964741], [0.001283, 6.608912, 6.614953], [1.650971, 8.253904, 8.265165], [-0.006346, 6.622216, 9.927771], [1.658036, 8.270354, 11.566381], [0.036118, 9.912728, 0.004553], [1.717019, 11.505594, 1.725353], [0.004638, 9.938276, 3.313314], [1.664125, 11.558488, 4.980199], [-0.003332, 9.922473, 6.614953], [1.664125, 11.558488, 8.249707], [0.004638, 9.938276, 9.916592], [1.717019, 11.505594, 11.504553], [3.309884, -0.034306, 0.004553], [4.916626, 1.646009, 1.650413], [3.284336, -0.002826, 3.313314], [4.946998, 1.649205, 4.959292], [3.300139, 0.005144, 6.614953], [4.946998, 1.649205, 8.270614], [3.284336, -0.002826, 9.916592], [4.916626, 1.646009, 11.579493], [3.23653, 3.275015, 0.004553], [4.943308, 4.943498, 1.650976], [3.273673, 3.293448, 3.292747], [4.946971, 4.951386, 4.958028], [3.289913, 3.292169, 6.614953], [4.946971, 4.951386, 8.271878], [3.273673, 3.293448, 9.937159], [4.943308, 4.943498, 11.578929], [3.29921, 6.604575, 0.004553], [4.973938, 8.248674, 1.656472], [3.298569, 6.598298, 3.301537], [4.96687, 8.255742, 4.966905], [3.306391, 6.596047, 6.614953], [4.96687, 8.255742, 8.263001], [3.298569, 6.598298, 9.928369], [4.973938, 8.248674, 11.573434], [3.340258, 9.882355, 0.004553], [4.952258, 11.564577, 1.663524], [3.333307, 9.889306, 3.336972], [4.968708, 11.571641, 4.964741], [3.306813, 9.9158, 6.614953], [4.968708, 11.571641, 8.265165], [3.333307, 9.889306, 9.892934], [4.952258, 11.564577, 11.566381], [6.590106, 0.014917, 0.004553], [8.244914, 1.681298, 1.666833], [6.600397, 0.008159, 3.302135], [8.2582, 1.657379, 4.958926], [6.6137, 0.00053, 6.614953], [8.2582, 1.657379, 8.27098], [6.600397, 0.008159, 9.927771], [8.244914, 1.681298, 11.563073], [6.583838, 3.297904, 0.004553], [8.258457, 4.964155, 1.655924], [6.592018, 3.300405, 3.304879], [8.259809, 4.962804, 4.959545], [6.600638, 3.315369, 6.614953], [8.259809, 4.962804, 8.270361], [6.592018, 3.300405, 9.925026], [8.258457, 4.964155, 11.573982], [6.61488, 6.607732, 0.004553], [8.279115, 8.279304, 1.650976], [6.614125, 6.608487, 3.314039], [8.271226, 8.275641, 4.958028], [6.612509, 6.610103, 6.614953], [8.271226, 8.275641, 8.271878], [6.614125, 6.608487, 9.915867], [8.279115, 8.279304, 11.578929], [6.618038, 9.923402, 0.004553], [8.256505, 11.579743, 1.664763], [6.624314, 9.924044, 3.301537], [8.274816, 11.580661, 4.955132], [6.626565, 9.916221, 6.614953], [8.274816, 11.580661, 8.274774], [6.624314, 9.924044, 9.928369], [8.256505, 11.579743, 11.565143], [9.797097, 0.032968, 0.004553], [11.579527, 1.643085, 1.599447], [9.929141, 0.01446, 3.275625], [11.551078, 1.671534, 4.954743], [9.919911, 0.012179, 6.614953], [11.551078, 1.671534, 8.275162], [9.929141, 0.01446, 9.95428], [11.579527, 1.643085, 11.630459], [9.916939, 3.305674, 0.004553], [11.541314, 4.977699, 1.666833], [9.91437, 3.308243, 3.297568], [11.565233, 4.964412, 4.958926], [9.91205, 3.310563, 6.614953], [11.565233, 4.964412, 8.27098], [9.91437, 3.308243, 9.932338], [11.541314, 4.977699, 11.563073], [9.924709, 6.638775, 0.004553], [11.576603, 8.305986, 1.650413], [9.922208, 6.630594, 3.304879], [11.573408, 8.275614, 4.959292], [9.907243, 6.621975, 6.614953], [11.573408, 8.275614, 8.270614], [9.922208, 6.630594, 9.925026], [11.576603, 8.305986, 11.579493], [9.947597, 9.986082, 0.004553], [11.618731, 11.663971, 1.606616], [9.929164, 9.948939, 3.292747], [11.560438, 11.581301, 4.950809], [9.930443, 9.932699, 6.614953], [11.560438, 11.581301, 8.279096], [9.929164, 9.948939, 9.937159], [11.618731, 11.663971, 11.62329]]}}, {"cell": "clean Σ11(332) tilt boundary", "k_mesh": [4, 6, 1], "energy_eV": -795537.3763485311, "stress_GPa": [[-1.1712, 0.0, -0.0], [0.0, -0.2354, -0.0], [-0.0, -0.0, 0.5971]], "total_site_moment_bohr_magnetons": 0.0, "start_made_by": "relaxation in the learned potential PET-OMat", "start_angstrom": {"symbols": ["Ta", "Ta", "Ta", "Ta", "Ta", "Ta", "Ta", "Ta", "Ta", "Ta", "Ta", "Ta", "Ta", "Ta", "Ta", "Ta", "Ta", "Ta", "Ta", "Ta", "Ta", "Ta", "Ta", "Ta", "Ta", "Ta", "Ta", "Ta", "Ta", "Ta", "Ta", "Ta", "Ta", "Ta", "Ta", "Ta", "Ta", "Ta", "Ta", "Ta", "Ta", "Ta", "Ta", "Ta", "Ta", "Ta", "Ta", "Ta", "Ta", "Ta", "Ta", "Ta", "Ta", "Ta", "Ta", "Ta", "Ta", "Ta", "Ta", "Ta", "Ta", "Ta", "Ta", "Ta", "Ta", "Ta", "Ta", "Ta", "Ta", "Ta", "Ta", "Ta", "Ta", "Ta", "Ta", "Ta", "Ta", "Ta", "Ta", "Ta"], "cell": [[9.348517, -0.0, 0.0], [0.0, 5.481054, 0.0], [0.0, 0.0, 28.438871]], "positions": [[5.85317, 3.288017, 21.998238], [8.190299, 1.697845, 22.157247], [5.85317, 0.303761, 23.309575], [8.190299, 4.204985, 23.75922], [5.85317, 2.772866, 24.645534], [8.190299, 1.244891, 25.220324], [5.85317, 5.255271, 26.006333], [8.190299, 3.755041, 26.669525], [5.85317, 2.259734, 27.398179], [8.190299, 0.774273, 28.089296], [1.178911, 4.753083, 0.368578], [3.51604, 3.267622, 1.059695], [1.178911, 1.772315, 1.788349], [3.51604, 0.272085, 2.45154], [1.178911, 4.282465, 3.23755], [3.51604, 2.75449, 3.81234], [1.178911, 1.322371, 4.698653], [3.51604, 5.223596, 5.148298], [1.178911, 3.829511, 6.300626], [3.51604, 2.239339, 6.459635], [5.85317, 0.54749, 20.679071], [3.51604, 4.438372, 20.520062], [5.85317, 3.044288, 19.367734], [3.51604, 1.464458, 18.918089], [5.85317, 0.032339, 18.031776], [3.51604, 3.985418, 17.456985], [5.85317, 2.514744, 16.670976], [3.51604, 1.014514, 16.007784], [5.85317, 5.000261, 15.27913], [3.51604, 3.5148, 14.588013], [5.85317, 2.012556, 13.86986], [3.51604, 0.527095, 13.178743], [5.85317, 4.512842, 12.450089], [3.51604, 3.012612, 11.786898], [5.85317, 1.541938, 11.000888], [3.51604, 5.495017, 10.426098], [5.85317, 4.062898, 9.539785], [3.51604, 2.483068, 9.09014], [5.85317, 1.088984, 7.937812], [3.51604, 4.979866, 7.778803], [1.178911, 3.288017, 21.998238], [3.51604, 1.697845, 22.157247], [1.178911, 0.303761, 23.309575], [3.51604, 4.204985, 23.75922], [1.178911, 2.772866, 24.645534], [3.51604, 1.244891, 25.220324], [1.178911, 5.255271, 26.006333], [3.51604, 3.755041, 26.669525], [1.178911, 2.259734, 27.398179], [3.51604, 0.774273, 28.089296], [5.85317, 4.753083, 0.368578], [8.190299, 3.267622, 1.059695], [5.85317, 1.772315, 1.788349], [8.190299, 0.272085, 2.45154], [5.85317, 4.282465, 3.23755], [8.190299, 2.75449, 3.81234], [5.85317, 1.322371, 4.698653], [8.190299, 5.223596, 5.148298], [5.85317, 3.829511, 6.300626], [8.190299, 2.239339, 6.459635], [1.178911, 0.54749, 20.679071], [8.190299, 4.438372, 20.520062], [1.178911, 3.044288, 19.367734], [8.190299, 1.464458, 18.918089], [1.178911, 0.032339, 18.031776], [8.190299, 3.985418, 17.456985], [1.178911, 2.514744, 16.670976], [8.190299, 1.014514, 16.007784], [1.178911, 5.000261, 15.27913], [8.190299, 3.5148, 14.588013], [1.178911, 2.012556, 13.86986], [8.190299, 0.527095, 13.178743], [1.178911, 4.512842, 12.450089], [8.190299, 3.012612, 11.786898], [1.178911, 1.541938, 11.000888], [8.190299, 5.495017, 10.426098], [1.178911, 4.062898, 9.539785], [8.190299, 2.483068, 9.09014], [1.178911, 1.088984, 7.937812], [8.190299, 4.979866, 7.778803]]}, "relaxed_by_dft_angstrom": {"symbols": ["Ta", "Ta", "Ta", "Ta", "Ta", "Ta", "Ta", "Ta", "Ta", "Ta", "Ta", "Ta", "Ta", "Ta", "Ta", "Ta", "Ta", "Ta", "Ta", "Ta", "Ta", "Ta", "Ta", "Ta", "Ta", "Ta", "Ta", "Ta", "Ta", "Ta", "Ta", "Ta", "Ta", "Ta", "Ta", "Ta", "Ta", "Ta", "Ta", "Ta", "Ta", "Ta", "Ta", "Ta", "Ta", "Ta", "Ta", "Ta", "Ta", "Ta", "Ta", "Ta", "Ta", "Ta", "Ta", "Ta", "Ta", "Ta", "Ta", "Ta", "Ta", "Ta", "Ta", "Ta", "Ta", "Ta", "Ta", "Ta", "Ta", "Ta", "Ta", "Ta", "Ta", "Ta", "Ta", "Ta", "Ta", "Ta", "Ta", "Ta"], "cell": [[9.348517, 0.0, 0.0], [0.0, 5.481054, 0.0], [0.0, 0.0, 28.438871]], "positions": [[5.85317, 3.276907, 22.007312], [8.190299, 1.690925, 22.125969], [5.85317, 0.286751, 23.280063], [8.190299, 4.209502, 23.778379], [5.85317, 2.76092, 24.634595], [8.190299, 1.24872, 25.24678], [5.85317, 5.25203, 25.992654], [8.190299, 3.761861, 26.69059], [5.85317, 2.259478, 27.392755], [8.190299, 0.776285, 28.102519], [1.178911, 4.751072, 0.355355], [3.51604, 3.267878, 1.065118], [1.178911, 1.765496, 1.767283], [3.51604, 0.275326, 2.46522], [1.178911, 4.278636, 3.211094], [3.51604, 2.766436, 3.823278], [1.178911, 1.317854, 4.679494], [3.51604, 5.240605, 5.17781], [1.178911, 3.836431, 6.331905], [3.51604, 2.250449, 6.450561], [5.85317, 0.53638, 20.669997], [3.51604, 4.431452, 20.55134], [5.85317, 3.027278, 19.397246], [3.51604, 1.468975, 18.89893], [5.85317, 0.020393, 18.042714], [3.51604, 3.989247, 17.430529], [5.85317, 2.511503, 16.684655], [3.51604, 1.021334, 15.986719], [5.85317, 5.000005, 15.284554], [3.51604, 3.516812, 14.57479], [5.85317, 2.010545, 13.883083], [3.51604, 0.527351, 13.17332], [5.85317, 4.506023, 12.471155], [3.51604, 3.015853, 11.773218], [5.85317, 1.538109, 11.027344], [3.51604, 5.506963, 10.41516], [5.85317, 4.058381, 9.558944], [3.51604, 2.500078, 9.060628], [5.85317, 1.095904, 7.906533], [3.51604, 4.990976, 7.787877], [1.178911, 3.276907, 22.007312], [3.51604, 1.690925, 22.125969], [1.178911, 0.286751, 23.280063], [3.51604, 4.209502, 23.778379], [1.178911, 2.76092, 24.634595], [3.51604, 1.24872, 25.24678], [1.178911, 5.25203, 25.992654], [3.51604, 3.761861, 26.69059], [1.178911, 2.259478, 27.392755], [3.51604, 0.776285, 28.102519], [5.85317, 4.751072, 0.355355], [8.190299, 3.267878, 1.065118], [5.85317, 1.765496, 1.767283], [8.190299, 0.275326, 2.46522], [5.85317, 4.278636, 3.211094], [8.190299, 2.766436, 3.823278], [5.85317, 1.317854, 4.679494], [8.190299, 5.240605, 5.17781], [5.85317, 3.836431, 6.331905], [8.190299, 2.250449, 6.450561], [1.178911, 0.53638, 20.669997], [8.190299, 4.431452, 20.55134], [1.178911, 3.027278, 19.397246], [8.190299, 1.468975, 18.89893], [1.178911, 0.020393, 18.042714], [8.190299, 3.989247, 17.430529], [1.178911, 2.511503, 16.684655], [8.190299, 1.021334, 15.986719], [1.178911, 5.000005, 15.284554], [8.190299, 3.516812, 14.57479], [1.178911, 2.010545, 13.883083], [8.190299, 0.527351, 13.17332], [1.178911, 4.506023, 12.471155], [8.190299, 3.015853, 11.773218], [1.178911, 1.538109, 11.027344], [8.190299, 5.506963, 10.41516], [1.178911, 4.058381, 9.558944], [8.190299, 2.500078, 9.060628], [1.178911, 1.095904, 7.906533], [8.190299, 4.990976, 7.787877]]}}, {"cell": "Σ11(332) tilt boundary with one S", "site": "interstitial, with like sites only 3.02 Å apart, 10 neighbours at 2.38–3.21 Å and the next at 3.79", "energy_from_the_grain_eV": -1.17, "k_mesh": [4, 6, 1], "energy_eV": -796444.77959635, "stress_GPa": [[-1.6379, 0.0046, -0.0137], [0.0046, -1.3956, -0.4991], [-0.0137, -0.4991, -2.9223]], "total_site_moment_bohr_magnetons": 0.0, "start_made_by": "relaxation in the learned potential PET-OMat", "start_angstrom": {"symbols": ["Ta", "Ta", "Ta", "Ta", "Ta", "Ta", "Ta", "Ta", "Ta", "Ta", "Ta", "Ta", "Ta", "Ta", "Ta", "Ta", "Ta", "Ta", "Ta", "Ta", "Ta", "Ta", "Ta", "Ta", "Ta", "Ta", "Ta", "Ta", "Ta", "Ta", "Ta", "Ta", "Ta", "Ta", "Ta", "Ta", "Ta", "Ta", "Ta", "Ta", "Ta", "Ta", "Ta", "Ta", "Ta", "Ta", "Ta", "Ta", "Ta", "Ta", "Ta", "Ta", "Ta", "Ta", "Ta", "Ta", "Ta", "Ta", "Ta", "Ta", "Ta", "Ta", "Ta", "Ta", "Ta", "Ta", "Ta", "Ta", "Ta", "Ta", "Ta", "Ta", "Ta", "Ta", "Ta", "Ta", "Ta", "Ta", "Ta", "Ta", "S"], "cell": [[9.348517, 0.0, 0.0], [0.0, 5.481054, 0.0], [0.0, 0.0, 28.438871]], "positions": [[5.861924, 3.246895, 21.973234], [8.201343, 1.663461, 22.182402], [5.869938, 0.234443, 23.22934], [8.20783, 4.177755, 23.76989], [5.869172, 2.706857, 24.579898], [8.212672, 1.210597, 25.216543], [5.870062, 5.198554, 25.928358], [8.219195, 3.713869, 26.63648], [5.871303, 2.203923, 27.304699], [8.228778, 0.717221, 28.033857], [1.198382, 4.700993, 0.309954], [3.502381, 3.204882, 0.987733], [1.20037, 1.702711, 1.725698], [3.506374, 0.20515, 2.386089], [1.202613, 4.2042, 3.189485], [3.519487, 2.685031, 3.764015], [1.201464, 1.240856, 4.649724], [3.488307, 5.134834, 5.131859], [1.181449, 3.736243, 6.425021], [3.609813, 2.160467, 6.476934], [5.850595, 0.604275, 20.644989], [3.512692, 4.504619, 20.635276], [5.842611, 3.142258, 19.391672], [3.503616, 1.579712, 18.964349], [5.838182, 0.134053, 18.056003], [3.496645, 4.096401, 17.490104], [5.836045, 2.625044, 16.726982], [3.490487, 1.132021, 16.054375], [5.834843, 5.114382, 15.351338], [3.480915, 3.632271, 14.652607], [5.833937, 2.12731, 13.992923], [3.465237, 0.642886, 13.253839], [5.83397, 4.619109, 12.611374], [3.466083, 3.150015, 11.869605], [5.835674, 1.660987, 11.308631], [3.496819, 5.625309, 10.48404], [5.827019, 4.168477, 9.820879], [3.382677, 2.594942, 9.132863], [5.855049, 1.478566, 8.562657], [3.632734, 4.965449, 7.837168], [1.188842, 3.250258, 21.976033], [3.525873, 1.661992, 22.184397], [1.195238, 0.240798, 23.234053], [3.528467, 4.177898, 23.769906], [1.195126, 2.714637, 24.589395], [3.525864, 1.210475, 25.217245], [1.195998, 5.207724, 25.944586], [3.52225, 3.713913, 26.636558], [1.197106, 2.213914, 27.344139], [3.515661, 0.716748, 28.035433], [5.873485, 4.682288, 0.243198], [8.245348, 3.205318, 0.987277], [5.874117, 1.699232, 1.56358], [8.244435, 0.209121, 2.384987], [5.877486, 4.166115, 2.980801], [8.237715, 2.691105, 3.767737], [5.885818, 1.208265, 4.252166], [8.249753, 5.15133, 5.141274], [5.885535, 3.631662, 5.810311], [8.156246, 2.163567, 6.474257], [1.176355, 0.606726, 20.64653], [8.188336, 4.50501, 20.636192], [1.166561, 3.145673, 19.3902], [8.180298, 1.578653, 18.961605], [1.16354, 0.141015, 18.054666], [8.179876, 4.096702, 17.488624], [1.160142, 2.630767, 16.716888], [8.179937, 1.132453, 16.05136], [1.158446, 5.124664, 15.331299], [8.186599, 3.633569, 14.647979], [1.157944, 2.136734, 13.938024], [8.201148, 0.646193, 13.247202], [1.155816, 4.623427, 12.532961], [8.198587, 3.156758, 11.859685], [1.15492, 1.629677, 11.07089], [8.168431, 5.635452, 10.460453], [1.15908, 4.183818, 9.592957], [8.2904, 2.628847, 9.123571], [1.156526, 1.000851, 7.757907], [7.96231, 5.015817, 7.802279], [5.617813, 0.425103, 6.491853]]}, "relaxed_by_dft_angstrom": {"symbols": ["Ta", "Ta", "Ta", "Ta", "Ta", "Ta", "Ta", "Ta", "Ta", "Ta", "Ta", "Ta", "Ta", "Ta", "Ta", "Ta", "Ta", "Ta", "Ta", "Ta", "Ta", "Ta", "Ta", "Ta", "Ta", "Ta", "Ta", "Ta", "Ta", "Ta", "Ta", "Ta", "Ta", "Ta", "Ta", "Ta", "Ta", "Ta", "Ta", "Ta", "Ta", "Ta", "Ta", "Ta", "Ta", "Ta", "Ta", "Ta", "Ta", "Ta", "Ta", "Ta", "Ta", "Ta", "Ta", "Ta", "Ta", "Ta", "Ta", "Ta", "Ta", "Ta", "Ta", "Ta", "Ta", "Ta", "Ta", "Ta", "Ta", "Ta", "Ta", "Ta", "Ta", "Ta", "Ta", "Ta", "Ta", "Ta", "Ta", "Ta", "S"], "cell": [[9.348517, 0.0, 0.0], [0.0, 5.481054, 0.0], [0.0, 0.0, 28.438871]], "positions": [[5.858647, 3.253991, 21.974607], [8.196144, 1.677473, 22.166015], [5.862448, 0.250729, 23.243512], [8.201285, 4.18471, 23.761377], [5.863456, 2.716795, 24.581085], [8.203922, 1.213814, 25.201277], [5.863562, 5.196029, 25.924772], [8.211641, 3.712543, 26.620253], [5.863828, 2.204899, 27.289865], [8.221914, 0.713231, 28.018841], [1.188347, 4.698696, 0.310941], [3.490817, 3.196536, 0.977217], [1.187366, 1.699573, 1.739912], [3.487083, 0.194913, 2.374558], [1.183509, 4.179369, 3.212019], [3.489689, 2.663796, 3.761427], [1.183323, 1.192504, 4.641817], [3.489891, 5.106719, 5.12832], [1.177404, 3.709034, 6.336052], [3.604114, 2.125766, 6.508788], [5.849427, 0.569313, 20.666255], [3.513247, 4.474117, 20.597028], [5.840909, 3.093841, 19.396114], [3.502824, 1.545487, 18.959328], [5.839286, 0.102646, 18.073414], [3.500369, 4.081791, 17.495014], [5.838398, 2.60496, 16.738095], [3.496223, 1.128233, 16.05812], [5.838474, 5.109358, 15.369362], [3.483145, 3.639378, 14.662875], [5.8392, 2.135438, 14.000758], [3.465348, 0.661161, 13.264166], [5.839969, 4.648537, 12.617266], [3.472422, 3.180131, 11.896277], [5.840833, 1.700072, 11.281267], [3.485121, 5.658172, 10.48797], [5.840437, 4.291073, 9.880062], [3.328648, 2.619509, 9.18325], [5.844777, 1.757467, 8.562408], [3.779814, 4.95452, 7.82247], [1.183511, 3.261578, 21.981157], [3.519111, 1.678816, 22.163932], [1.188356, 0.258187, 23.24464], [3.52196, 4.184763, 23.761397], [1.189226, 2.725298, 24.587063], [3.52233, 1.213686, 25.201073], [1.189435, 5.209226, 25.946765], [3.515897, 3.712123, 26.620467], [1.188956, 2.213576, 27.338259], [3.505023, 0.713765, 28.018573], [5.862863, 4.685169, 0.240685], [8.233574, 3.19642, 0.977589], [5.861479, 1.700568, 1.552609], [8.233702, 0.195049, 2.37446], [5.860582, 4.147445, 2.980848], [8.227692, 2.661313, 3.763885], [5.859824, 1.193572, 4.210805], [8.230641, 5.102102, 5.12851], [5.85358, 3.625906, 5.767822], [8.094972, 2.116598, 6.510353], [1.174844, 0.571925, 20.665471], [8.185959, 4.474043, 20.596079], [1.167382, 3.101973, 19.40448], [8.181365, 1.546461, 18.960055], [1.164816, 0.111114, 18.077328], [8.179451, 4.081716, 17.494834], [1.1642, 2.616225, 16.734828], [8.180591, 1.128272, 16.057969], [1.164381, 5.122946, 15.347511], [8.194297, 3.639449, 14.662293], [1.165162, 2.150086, 13.950484], [8.213722, 0.661636, 13.264086], [1.165314, 4.642909, 12.5407], [8.208087, 3.179859, 11.895795], [1.166328, 1.646281, 11.069704], [8.195805, 5.656314, 10.486702], [1.167452, 4.267322, 9.573838], [8.356189, 2.62115, 9.183963], [1.171056, 0.930543, 7.652536], [7.896924, 4.950855, 7.820924], [5.848817, 0.498734, 6.488723]]}}, {"cell": "Σ11(332) tilt boundary with one S", "site": "in place of one Ta, 0.3 Å from site 1, with like sites only 3.05 Å apart, 10 neighbours at 2.50–3.09 Å and the next at 3.49", "energy_from_the_grain_eV": -1.053, "k_mesh": [4, 6, 1], "energy_eV": -786500.530584816, "stress_GPa": [[-0.0955, 0.0133, 0.0522], [0.0133, 0.1763, 0.2741], [0.0522, 0.2741, 2.0814]], "total_site_moment_bohr_magnetons": 0.0, "start_made_by": "relaxation in the learned potential PET-OMat", "start_angstrom": {"symbols": ["Ta", "Ta", "Ta", "Ta", "Ta", "Ta", "Ta", "Ta", "Ta", "Ta", "Ta", "Ta", "Ta", "Ta", "Ta", "Ta", "Ta", "Ta", "Ta", "Ta", "Ta", "Ta", "Ta", "Ta", "Ta", "Ta", "Ta", "Ta", "Ta", "Ta", "Ta", "Ta", "Ta", "Ta", "Ta", "Ta", "Ta", "Ta", "Ta", "Ta", "Ta", "Ta", "Ta", "Ta", "Ta", "Ta", "Ta", "Ta", "Ta", "Ta", "Ta", "Ta", "Ta", "Ta", "Ta", "Ta", "Ta", "Ta", "Ta", "S", "Ta", "Ta", "Ta", "Ta", "Ta", "Ta", "Ta", "Ta", "Ta", "Ta", "Ta", "Ta", "Ta", "Ta", "Ta", "Ta", "Ta", "Ta", "Ta", "Ta"], "cell": [[9.348517, 0.0, 0.0], [0.0, 5.481054, 0.0], [0.0, 0.0, 28.438871]], "positions": [[5.863689, 3.094718, 21.926657], [8.201301, 1.513043, 22.304112], [5.870249, 0.077695, 23.224248], [8.204889, 4.045729, 23.836866], [5.872594, 2.566006, 24.604591], [8.208276, 1.082406, 25.30024], [5.876922, 5.06379, 25.994744], [8.212133, 3.590225, 26.732128], [5.883542, 2.082828, 27.417534], [8.214824, 0.607205, 28.140374], [1.196586, 4.58048, 0.395462], [3.546634, 3.081248, 1.065814], [1.197583, 1.615019, 1.815147], [3.545842, 0.084268, 2.444669], [1.180577, 4.101436, 3.287755], [3.56352, 2.548675, 3.773512], [1.259387, 1.134561, 4.776462], [3.562569, 5.05514, 5.106997], [1.089534, 3.76379, 6.47484], [3.535672, 2.300574, 6.379743], [5.851902, 0.575559, 20.59497], [3.515872, 4.46669, 20.728125], [5.841884, 3.239187, 19.309199], [3.502157, 1.665806, 19.024515], [5.832783, 0.240009, 17.97141], [3.49612, 4.161262, 17.446667], [5.829515, 2.713756, 16.625513], [3.491121, 1.199145, 15.991766], [5.826882, 5.1961, 15.245104], [3.487557, 3.698616, 14.552556], [5.826643, 2.196397, 13.848811], [3.484882, 0.706275, 13.141186], [5.826814, 4.682139, 12.437401], [3.484251, 3.198228, 11.730358], [5.834377, 1.714243, 11.024753], [3.482047, 5.684336, 10.340476], [5.863443, 4.186488, 9.537086], [3.480437, 2.676861, 8.987831], [5.800919, 1.252712, 8.047773], [3.491183, 5.162331, 7.685504], [1.190415, 3.095021, 21.927195], [3.527161, 1.509197, 22.305128], [1.192106, 0.077638, 23.224643], [3.531051, 4.043438, 23.833079], [1.19381, 2.566134, 24.604642], [3.534309, 1.077834, 25.296582], [1.195356, 5.063748, 25.994139], [3.537824, 3.585898, 26.71663], [1.196236, 2.08223, 27.416406], [3.542609, 0.592865, 28.119773], [5.892454, 4.581321, 0.395951], [8.219051, 3.092424, 1.117668], [5.90371, 1.615905, 1.819405], [8.225881, 0.12889, 2.48797], [5.93358, 4.105825, 3.293273], [8.225738, 2.59729, 3.984756], [5.870443, 1.149226, 4.816289], [8.219162, 5.181842, 5.123729], [5.946916, 3.795479, 6.451909], [8.48865, 1.952705, 6.403684], [1.175665, 0.575847, 20.595874], [8.190107, 4.465984, 20.732043], [1.164197, 3.238782, 19.309926], [8.17615, 1.663344, 19.018073], [1.158219, 0.239649, 17.972358], [8.170306, 4.162135, 17.443522], [1.152822, 2.713496, 16.62638], [8.165345, 1.202192, 15.989524], [1.148797, 5.19602, 15.246101], [8.161472, 3.700399, 14.543638], [1.144006, 2.196741, 13.850123], [8.159223, 0.715544, 13.131335], [1.141399, 4.682458, 12.438907], [8.15769, 3.203604, 11.700457], [1.13696, 1.711932, 11.025021], [8.156503, 5.715181, 10.332076], [1.113762, 4.194276, 9.544131], [8.160925, 2.686915, 8.825407], [1.187616, 1.233337, 8.05888], [8.13976, 5.240608, 7.716996]]}, "relaxed_by_dft_angstrom": {"symbols": ["Ta", "Ta", "Ta", "Ta", "Ta", "Ta", "Ta", "Ta", "Ta", "Ta", "Ta", "Ta", "Ta", "Ta", "Ta", "Ta", "Ta", "Ta", "Ta", "Ta", "Ta", "Ta", "Ta", "Ta", "Ta", "Ta", "Ta", "Ta", "Ta", "Ta", "Ta", "Ta", "Ta", "Ta", "Ta", "Ta", "Ta", "Ta", "Ta", "Ta", "Ta", "Ta", "Ta", "Ta", "Ta", "Ta", "Ta", "Ta", "Ta", "Ta", "Ta", "Ta", "Ta", "Ta", "Ta", "Ta", "Ta", "Ta", "Ta", "S", "Ta", "Ta", "Ta", "Ta", "Ta", "Ta", "Ta", "Ta", "Ta", "Ta", "Ta", "Ta", "Ta", "Ta", "Ta", "Ta", "Ta", "Ta", "Ta", "Ta"], "cell": [[9.348517, 0.0, 0.0], [0.0, 5.481054, 0.0], [0.0, 0.0, 28.438871]], "positions": [[5.867016, 3.062896, 21.885296], [8.203944, 1.50031, 22.361193], [5.873708, 0.061094, 23.238708], [8.208237, 4.028514, 23.850765], [5.875751, 2.559698, 24.601235], [8.212262, 1.075309, 25.294945], [5.879004, 5.055908, 26.006157], [8.213951, 3.57957, 26.725467], [5.883997, 2.076801, 27.419759], [8.215177, 0.603058, 28.145178], [1.195692, 4.570838, 0.404831], [3.541931, 3.074721, 1.072248], [1.199406, 1.61765, 1.836535], [3.54248, 0.077809, 2.45032], [1.168238, 4.107767, 3.320693], [3.545827, 2.562289, 3.776513], [1.225974, 1.171676, 4.824289], [3.552324, 5.0998, 5.083861], [1.057709, 3.775542, 6.439881], [3.525673, 2.391226, 6.384367], [5.856143, 0.558163, 20.602932], [3.518063, 4.449778, 20.688669], [5.844555, 3.252645, 19.264916], [3.506368, 1.665188, 19.09677], [5.83615, 0.242775, 17.981236], [3.499608, 4.16653, 17.452358], [5.834736, 2.713363, 16.616967], [3.497006, 1.19928, 15.983068], [5.834438, 5.196089, 15.248313], [3.494575, 3.699474, 14.544314], [5.834783, 2.198335, 13.831598], [3.49428, 0.705551, 13.131466], [5.83455, 4.683654, 12.421237], [3.493179, 3.187966, 11.730212], [5.833999, 1.713295, 10.996982], [3.493693, 5.667135, 10.342511], [5.86876, 4.194371, 9.526081], [3.492257, 2.668162, 9.000341], [5.817367, 1.242691, 8.052344], [3.498141, 5.191496, 7.678823], [1.193669, 3.063151, 21.884444], [3.529512, 1.498116, 22.363495], [1.195229, 0.060866, 23.238884], [3.533713, 4.028104, 23.846275], [1.198259, 2.559766, 24.601794], [3.537337, 1.070037, 25.298522], [1.197862, 5.055553, 26.006779], [3.538808, 3.570918, 26.7104], [1.195708, 2.077485, 27.421385], [3.5408, 0.585219, 28.120828], [5.887181, 4.571362, 0.400692], [8.213865, 3.098236, 1.119978], [5.886069, 1.617708, 1.834752], [8.217274, 0.137473, 2.485282], [5.921437, 4.112042, 3.315485], [8.21462, 2.601757, 4.00103], [5.861422, 1.18461, 4.830846], [8.211161, 5.188883, 5.083562], [5.978266, 3.805477, 6.43671], [8.345267, 1.963397, 6.419229], [1.180368, 0.557951, 20.602505], [8.192497, 4.449088, 20.684016], [1.167689, 3.252663, 19.263906], [8.180399, 1.661378, 19.082572], [1.160539, 0.242903, 17.98046], [8.173826, 4.16592, 17.445105], [1.158515, 2.713344, 16.61599], [8.171434, 1.201004, 15.985942], [1.156261, 5.195583, 15.247831], [8.168715, 3.706781, 14.534763], [1.152216, 2.19854, 13.831535], [8.167447, 0.719285, 13.117741], [1.15099, 4.683952, 12.420858], [8.164266, 3.208801, 11.703371], [1.149936, 1.715046, 10.999665], [8.163727, 5.709667, 10.326086], [1.122918, 4.201284, 9.532127], [8.165835, 2.679633, 8.836197], [1.178646, 1.245737, 8.066845], [8.169863, 5.231194, 7.695258]]}}, {"cell": "Σ11(332) tilt boundary with one S", "site": "in place of one Ta, with the grains slid, 7 neighbours at 2.46–2.64 Å and the next at 3.53", "energy_from_the_grain_eV": -0.819, "k_mesh": [4, 6, 1], "energy_eV": -786500.3041270655, "stress_GPa": [[-1.1147, 0.1772, 0.0272], [0.1772, 0.0263, 0.3863], [0.0272, 0.3863, 1.9365]], "total_site_moment_bohr_magnetons": 0.0, "start_made_by": "relaxation in the learned potential PET-OMat", "start_angstrom": {"symbols": ["Ta", "Ta", "Ta", "Ta", "Ta", "Ta", "Ta", "Ta", "Ta", "Ta", "Ta", "Ta", "Ta", "Ta", "Ta", "Ta", "Ta", "Ta", "Ta", "Ta", "Ta", "Ta", "Ta", "Ta", "Ta", "Ta", "Ta", "Ta", "Ta", "Ta", "Ta", "Ta", "Ta", "Ta", "Ta", "Ta", "Ta", "Ta", "Ta", "Ta", "Ta", "Ta", "Ta", "Ta", "Ta", "Ta", "Ta", "Ta", "Ta", "Ta", "Ta", "Ta", "Ta", "S", "Ta", "Ta", "Ta", "Ta", "Ta", "Ta", "Ta", "Ta", "Ta", "Ta", "Ta", "Ta", "Ta", "Ta", "Ta", "Ta", "Ta", "Ta", "Ta", "Ta", "Ta", "Ta", "Ta", "Ta", "Ta", "Ta"], "cell": [[9.348517, 0.0, 0.0], [0.0, 5.481054, 0.0], [0.0, 0.0, 28.438871]], "positions": [[5.856546, 2.849068, 21.851194], [8.184788, 1.318848, 22.384866], [5.855428, -0.155637, 23.178263], [8.181781, 3.846998, 23.899862], [5.848148, 2.339315, 24.592689], [8.183218, 0.877127, 25.356111], [5.848576, 4.849315, 25.991534], [8.1779, 3.392615, 26.767405], [5.861888, 1.856591, 27.417725], [8.18253, 0.404213, 28.24173], [1.226249, 4.31938, 0.374732], [3.457887, 2.760588, 0.985723], [1.140758, 1.259835, 1.867127], [3.427747, -0.308332, 2.342961], [1.198793, 3.617641, 3.579853], [3.513429, 2.160677, 3.627857], [1.193129, 0.982849, 5.13352], [3.575424, 4.951934, 4.972288], [1.19829, 3.997097, 6.730383], [3.568207, 2.454126, 6.235071], [5.855785, 0.380207, 20.496583], [3.514881, 4.27395, 20.946601], [5.864373, 3.338082, 19.220321], [3.52485, 1.764296, 19.259483], [5.876714, 0.532994, 17.877034], [3.539157, 4.434313, 17.602507], [5.882046, 3.019109, 16.560308], [3.544517, 1.452281, 16.037557], [5.885196, 5.487326, 15.202985], [3.545561, 3.964182, 14.586189], [5.889101, 2.48469, 13.83879], [3.548033, 0.984334, 13.148077], [5.893611, 4.962856, 12.444721], [3.551473, 3.480626, 11.719342], [5.902046, 1.973938, 11.038998], [3.554243, 5.978422, 10.3154], [5.913924, 4.465954, 9.609666], [3.557265, 2.988051, 8.906146], [5.921658, 1.499589, 8.130349], [3.564611, 5.470134, 7.586138], [1.166265, 2.847207, 21.847076], [3.512053, 1.314726, 22.359741], [1.162115, -0.15621, 23.171855], [3.508022, 3.838721, 23.858849], [1.16311, 2.338483, 24.58205], [3.502172, 0.851847, 25.282066], [1.150151, 4.846211, 25.979136], [3.504739, 3.340618, 26.687945], [1.123399, 1.839551, 27.423506], [3.493559, 0.327824, 28.074785], [5.748523, 4.317531, 0.390147], [8.219609, 3.020918, 1.077399], [5.764314, 1.378418, 1.80703], [7.432266, -0.371895, 2.209035], [5.875806, 3.642582, 3.586378], [8.20524, 1.786803, 3.424924], [5.906234, 1.047001, 5.209017], [8.258064, 4.846487, 4.650943], [5.931031, 4.017409, 6.741026], [8.238916, 2.480981, 6.049678], [1.173989, 0.379126, 20.492223], [8.188422, 4.278497, 20.963735], [1.183974, 3.33718, 19.218308], [8.198107, 1.764337, 19.276266], [1.19828, 0.533309, 17.874522], [8.21311, 4.434074, 17.600381], [1.208478, 3.019586, 16.558971], [8.218321, 1.455753, 16.036265], [1.205826, 5.487692, 15.201881], [8.220052, 3.967762, 14.582099], [1.205626, 2.485159, 13.837852], [8.223281, 0.988734, 13.137635], [1.20703, 4.962781, 12.443579], [8.226586, 3.489079, 11.699509], [1.206453, 1.973565, 11.036562], [8.232137, 5.989579, 10.269758], [1.202924, 4.463445, 9.602636], [8.236166, 3.001157, 8.826246], [1.199538, 1.487563, 8.119274], [8.240695, 5.475151, 7.458209]]}, "relaxed_by_dft_angstrom": {"symbols": ["Ta", "Ta", "Ta", "Ta", "Ta", "Ta", "Ta", "Ta", "Ta", "Ta", "Ta", "Ta", "Ta", "Ta", "Ta", "Ta", "Ta", "Ta", "Ta", "Ta", "Ta", "Ta", "Ta", "Ta", "Ta", "Ta", "Ta", "Ta", "Ta", "Ta", "Ta", "Ta", "Ta", "Ta", "Ta", "Ta", "Ta", "Ta", "Ta", "Ta", "Ta", "Ta", "Ta", "Ta", "Ta", "Ta", "Ta", "Ta", "Ta", "Ta", "Ta", "Ta", "Ta", "S", "Ta", "Ta", "Ta", "Ta", "Ta", "Ta", "Ta", "Ta", "Ta", "Ta", "Ta", "Ta", "Ta", "Ta", "Ta", "Ta", "Ta", "Ta", "Ta", "Ta", "Ta", "Ta", "Ta", "Ta", "Ta", "Ta"], "cell": [[9.348517, 0.0, 0.0], [0.0, 5.481054, 0.0], [0.0, 0.0, 28.438871]], "positions": [[5.861284, 2.829809, 21.826716], [8.192165, 1.324843, 22.437896], [5.863382, -0.150322, 23.196555], [8.191556, 3.847547, 23.906648], [5.85752, 2.355482, 24.608885], [8.198413, 0.884016, 25.338936], [5.863716, 4.864862, 26.011164], [8.198075, 3.397669, 26.748633], [5.87634, 1.877952, 27.422459], [8.208075, 0.407847, 28.220946], [1.241512, 4.339268, 0.388722], [3.491178, 2.80171, 1.009704], [1.1786, 1.317472, 1.852712], [3.431722, -0.271167, 2.376814], [1.176141, 3.663722, 3.567816], [3.496939, 2.185397, 3.65111], [1.164641, 0.987317, 5.080002], [3.550968, 4.936449, 4.972278], [1.169131, 3.973298, 6.691405], [3.542204, 2.433242, 6.245615], [5.861216, 0.355496, 20.473424], [3.520375, 4.269735, 20.948068], [5.866359, 3.331947, 19.190094], [3.530079, 1.738561, 19.290762], [5.874922, 0.552447, 17.85119], [3.540265, 4.44129, 17.678527], [5.886216, 3.022812, 16.56743], [3.545278, 1.46275, 16.042468], [5.887276, 5.488118, 15.204412], [3.547388, 3.970404, 14.572258], [5.890595, 2.486672, 13.834324], [3.546484, 0.98709, 13.133772], [5.893886, 4.967171, 12.423878], [3.547619, 3.472846, 11.725365], [5.896574, 1.968726, 11.018035], [3.543138, 5.951453, 10.325667], [5.901736, 4.45621, 9.600681], [3.541263, 2.954923, 8.938373], [5.899098, 1.472217, 8.160264], [3.542064, 5.445556, 7.58719], [1.17512, 2.828947, 21.816678], [3.517966, 1.31882, 22.428835], [1.17311, -0.151496, 23.184905], [3.517592, 3.844213, 23.866781], [1.180334, 2.350801, 24.590181], [3.519843, 0.854472, 25.276901], [1.170982, 4.861483, 25.993645], [3.518784, 3.348653, 26.680795], [1.145431, 1.861865, 27.422971], [3.5068, 0.361933, 28.084619], [5.774356, 4.347745, 0.397191], [8.230405, 3.028175, 1.093395], [5.769031, 1.386602, 1.837514], [7.450555, -0.372369, 2.192817], [5.865123, 3.66768, 3.580016], [8.201913, 1.723892, 3.391319], [5.881717, 1.050784, 5.202233], [8.213406, 4.805781, 4.621986], [5.908113, 3.991348, 6.716081], [8.21336, 2.459711, 6.030495], [1.175698, 0.35546, 20.463179], [8.194435, 4.266242, 20.959598], [1.193179, 3.331053, 19.18481], [8.202581, 1.744137, 19.28263], [1.203508, 0.552216, 17.844686], [8.212036, 4.44533, 17.687722], [1.204041, 3.027003, 16.563897], [8.217451, 1.463259, 16.042445], [1.208657, 5.489816, 15.202873], [8.221558, 3.975404, 14.575782], [1.205138, 2.486965, 13.831339], [8.222907, 0.995863, 13.124555], [1.201622, 4.966335, 12.420672], [8.221323, 3.483012, 11.700608], [1.198496, 1.971466, 11.016238], [8.223964, 5.968259, 10.276315], [1.191439, 4.455551, 9.584576], [8.222381, 2.970388, 8.833829], [1.177771, 1.466505, 8.145784], [8.216821, 5.452187, 7.434495]]}}, {"cell": "clean Σ5(310) tilt boundary", "k_mesh": [3, 3, 2], "energy_eV": -1073966.1591123475, "stress_GPa": [[4.445, -0.6152, -0.0], [-0.6152, 2.4712, -0.0], [-0.0, -0.0, -0.3537]], "total_site_moment_bohr_magnetons": 0.0, "start_made_by": "relaxation in the learned potential PET-OMat", "start_angstrom": {"symbols": ["Ta", "Ta", "Ta", "Ta", "Ta", "Ta", "Ta", "Ta", "Ta", "Ta", "Ta", "Ta", "Ta", "Ta", "Ta", "Ta", "Ta", "Ta", "Ta", "Ta", "Ta", "Ta", "Ta", "Ta", "Ta", "Ta", "Ta", "Ta", "Ta", "Ta", "Ta", "Ta", "Ta", "Ta", "Ta", "Ta", "Ta", "Ta", "Ta", "Ta", "Ta", "Ta", "Ta", "Ta", "Ta", "Ta", "Ta", "Ta", "Ta", "Ta", "Ta", "Ta", "Ta", "Ta", "Ta", "Ta", "Ta", "Ta", "Ta", "Ta", "Ta", "Ta", "Ta", "Ta", "Ta", "Ta", "Ta", "Ta", "Ta", "Ta", "Ta", "Ta", "Ta", "Ta", "Ta", "Ta", "Ta", "Ta", "Ta", "Ta", "Ta", "Ta", "Ta", "Ta", "Ta", "Ta", "Ta", "Ta", "Ta", "Ta", "Ta", "Ta", "Ta", "Ta", "Ta", "Ta", "Ta", "Ta", "Ta", "Ta", "Ta", "Ta", "Ta", "Ta", "Ta", "Ta", "Ta", "Ta"], "cell": [[9.9156, 0.0, 0.0], [0.0, 10.45196, 0.0], [0.0, 0.0, 19.384134]], "positions": [[1.905677, 3.169323, 15.113275], [3.270764, 1.072866, 16.340495], [3.306898, 4.195458, 17.277204], [1.675744, 2.128927, 18.342843], [9.922451, 0.007897, 19.390489], [3.295758, 3.112848, 1.054], [1.664604, 1.046316, 2.11964], [1.700738, 4.168909, 3.056348], [3.065825, 2.072451, 4.283569], [1.079377, 0.556333, 13.975636], [4.097064, 3.685856, 12.748415], [2.480598, 1.582468, 11.811707], [2.502044, 4.741917, 10.746067], [0.833151, 2.620887, 9.698422], [2.469458, 0.499858, 8.650776], [2.490904, 3.659306, 7.585136], [0.874438, 1.555919, 6.648428], [3.892125, 4.685441, 5.421208], [3.558277, 8.395303, 15.113275], [4.923364, 6.298846, 16.340495], [4.959498, 9.421438, 17.277204], [3.328344, 7.354907, 18.342843], [1.659451, 5.233877, 19.390489], [4.948358, 8.338828, 1.054], [3.317204, 6.272296, 2.11964], [3.353338, 9.394889, 3.056348], [4.718425, 7.298431, 4.283569], [2.731977, 5.782313, 13.975636], [5.749664, 8.911836, 12.748415], [4.133198, 6.808448, 11.811707], [4.154644, 9.967897, 10.746067], [2.485751, 7.846867, 9.698422], [4.122058, 5.725838, 8.650776], [4.143504, 8.885286, 7.585136], [2.527038, 6.781899, 6.648428], [5.544725, 9.911421, 5.421208], [5.210877, 3.169323, 15.113275], [6.575964, 1.072866, 16.340495], [6.612098, 4.195458, 17.277204], [4.980944, 2.128927, 18.342843], [3.312051, 0.007897, 19.390489], [6.600958, 3.112848, 1.054], [4.969804, 1.046316, 2.11964], [5.005938, 4.168909, 3.056348], [6.371025, 2.072451, 4.283569], [4.384577, 0.556333, 13.975636], [7.402264, 3.685856, 12.748415], [5.785798, 1.582468, 11.811707], [5.807244, 4.741917, 10.746067], [4.138351, 2.620887, 9.698422], [5.774658, 0.499858, 8.650776], [5.796104, 3.659306, 7.585136], [4.179638, 1.555919, 6.648428], [7.197325, 4.685441, 5.421208], [6.863477, 8.395303, 15.113275], [8.228564, 6.298846, 16.340495], [8.264698, 9.421438, 17.277204], [6.633544, 7.354907, 18.342843], [4.964651, 5.233877, 19.390489], [8.253558, 8.338828, 1.054], [6.622404, 6.272296, 2.11964], [6.658538, 9.394889, 3.056348], [8.023625, 7.298431, 4.283569], [6.037177, 5.782313, 13.975636], [9.054864, 8.911836, 12.748415], [7.438398, 6.808448, 11.811707], [7.459844, 9.967897, 10.746067], [5.790951, 7.846867, 9.698422], [7.427258, 5.725838, 8.650776], [7.448704, 8.885286, 7.585136], [5.832238, 6.781899, 6.648428], [8.849925, 9.911421, 5.421208], [8.516077, 3.169323, 15.113275], [9.881164, 1.072866, 16.340495], [9.917298, 4.195458, 17.277204], [8.286144, 2.128927, 18.342843], [6.617251, 0.007897, 19.390489], [9.906158, 3.112848, 1.054], [8.275004, 1.046316, 2.11964], [8.311138, 4.168909, 3.056348], [9.676225, 2.072451, 4.283569], [7.689777, 0.556333, 13.975636], [0.791864, 3.685856, 12.748415], [9.090998, 1.582468, 11.811707], [9.112444, 4.741917, 10.746067], [7.443551, 2.620887, 9.698422], [9.079858, 0.499858, 8.650776], [9.101304, 3.659306, 7.585136], [7.484838, 1.555919, 6.648428], [0.586925, 4.685441, 5.421208], [0.253077, 8.395303, 15.113275], [1.618164, 6.298846, 16.340495], [1.654298, 9.421438, 17.277204], [0.023144, 7.354907, 18.342843], [8.269851, 5.233877, 19.390489], [1.643158, 8.338828, 1.054], [9.927604, 6.272296, 2.11964], [0.048138, 9.394889, 3.056348], [1.413225, 7.298431, 4.283569], [9.342377, 5.782313, 13.975636], [2.444464, 8.911836, 12.748415], [0.827998, 6.808448, 11.811707], [0.849444, 9.967897, 10.746067], [9.096151, 7.846867, 9.698422], [0.816858, 5.725838, 8.650776], [0.838304, 8.885286, 7.585136], [9.137438, 6.781899, 6.648428], [2.239525, 9.911421, 5.421208]]}, "relaxed_by_dft_angstrom": {"symbols": ["Ta", "Ta", "Ta", "Ta", "Ta", "Ta", "Ta", "Ta", "Ta", "Ta", "Ta", "Ta", "Ta", "Ta", "Ta", "Ta", "Ta", "Ta", "Ta", "Ta", "Ta", "Ta", "Ta", "Ta", "Ta", "Ta", "Ta", "Ta", "Ta", "Ta", "Ta", "Ta", "Ta", "Ta", "Ta", "Ta", "Ta", "Ta", "Ta", "Ta", "Ta", "Ta", "Ta", "Ta", "Ta", "Ta", "Ta", "Ta", "Ta", "Ta", "Ta", "Ta", "Ta", "Ta", "Ta", "Ta", "Ta", "Ta", "Ta", "Ta", "Ta", "Ta", "Ta", "Ta", "Ta", "Ta", "Ta", "Ta", "Ta", "Ta", "Ta", "Ta", "Ta", "Ta", "Ta", "Ta", "Ta", "Ta", "Ta", "Ta", "Ta", "Ta", "Ta", "Ta", "Ta", "Ta", "Ta", "Ta", "Ta", "Ta", "Ta", "Ta", "Ta", "Ta", "Ta", "Ta", "Ta", "Ta", "Ta", "Ta", "Ta", "Ta", "Ta", "Ta", "Ta", "Ta", "Ta", "Ta"], "cell": [[9.9156, 0.0, 0.0], [0.0, 10.45196, 0.0], [0.0, 0.0, 19.384134]], "positions": [[1.894236, 3.07881, 15.076923], [3.283706, 1.064273, 16.367725], [3.313852, 4.16955, 17.258926], [1.668382, 2.124021, 18.364263], [9.922451, 0.007897, 19.390489], [3.30312, 3.117753, 1.03258], [1.65765, 1.072225, 2.137918], [1.687796, 4.177501, 3.029118], [3.077266, 2.162964, 4.31992], [1.067936, 0.46582, 14.011987], [4.110006, 3.677263, 12.721185], [2.487552, 1.55656, 11.829985], [2.494682, 4.737011, 10.724647], [0.833151, 2.620887, 9.698422], [2.47682, 0.504763, 8.672196], [2.48395, 3.685215, 7.566859], [0.861496, 1.564511, 6.675658], [3.903566, 4.775954, 5.384856], [3.546836, 8.30479, 15.076923], [4.936306, 6.290253, 16.367725], [4.966452, 9.39553, 17.258926], [3.320982, 7.350001, 18.364263], [1.659451, 5.233877, 19.390489], [4.95572, 8.343733, 1.03258], [3.31025, 6.298205, 2.137918], [3.340396, 9.403481, 3.029118], [4.729866, 7.388944, 4.31992], [2.720536, 5.6918, 14.011987], [5.762606, 8.903243, 12.721185], [4.140152, 6.78254, 11.829985], [4.147282, 9.962991, 10.724647], [2.485751, 7.846867, 9.698422], [4.12942, 5.730743, 8.672196], [4.13655, 8.911195, 7.566859], [2.514096, 6.790491, 6.675658], [5.556166, 10.001934, 5.384856], [5.199436, 3.07881, 15.076923], [6.588906, 1.064273, 16.367725], [6.619052, 4.16955, 17.258926], [4.973582, 2.124021, 18.364263], [3.312051, 0.007897, 19.390489], [6.60832, 3.117753, 1.03258], [4.96285, 1.072225, 2.137918], [4.992996, 4.177501, 3.029118], [6.382466, 2.162964, 4.31992], [4.373136, 0.46582, 14.011987], [7.415206, 3.677263, 12.721185], [5.792752, 1.55656, 11.829985], [5.799882, 4.737011, 10.724647], [4.138351, 2.620887, 9.698422], [5.78202, 0.504763, 8.672196], [5.78915, 3.685215, 7.566859], [4.166696, 1.564511, 6.675658], [7.208766, 4.775954, 5.384856], [6.852036, 8.30479, 15.076923], [8.241506, 6.290253, 16.367725], [8.271652, 9.39553, 17.258926], [6.626182, 7.350001, 18.364263], [4.964651, 5.233877, 19.390489], [8.26092, 8.343733, 1.03258], [6.61545, 6.298205, 2.137918], [6.645596, 9.403481, 3.029118], [8.035066, 7.388944, 4.31992], [6.025736, 5.6918, 14.011987], [9.067806, 8.903243, 12.721185], [7.445352, 6.78254, 11.829985], [7.452482, 9.962991, 10.724647], [5.790951, 7.846867, 9.698422], [7.43462, 5.730743, 8.672196], [7.44175, 8.911195, 7.566859], [5.819296, 6.790491, 6.675658], [8.861366, 10.001934, 5.384856], [8.504636, 3.07881, 15.076923], [9.894106, 1.064273, 16.367725], [9.924252, 4.16955, 17.258926], [8.278782, 2.124021, 18.364263], [6.617251, 0.007897, 19.390489], [9.91352, 3.117753, 1.03258], [8.26805, 1.072225, 2.137918], [8.298196, 4.177501, 3.029118], [9.687666, 2.162964, 4.31992], [7.678336, 0.46582, 14.011987], [0.804806, 3.677263, 12.721185], [9.097952, 1.55656, 11.829985], [9.105082, 4.737011, 10.724647], [7.443551, 2.620887, 9.698422], [9.08722, 0.504763, 8.672196], [9.09435, 3.685215, 7.566859], [7.471896, 1.564511, 6.675658], [0.598366, 4.775954, 5.384856], [0.241636, 8.30479, 15.076923], [1.631106, 6.290253, 16.367725], [1.661252, 9.39553, 17.258926], [0.015782, 7.350001, 18.364263], [8.269851, 5.233877, 19.390489], [1.65052, 8.343733, 1.03258], [9.92065, 6.298205, 2.137918], [0.035196, 9.403481, 3.029118], [1.424666, 7.388944, 4.31992], [9.330936, 5.6918, 14.011987], [2.457406, 8.903243, 12.721185], [0.834952, 6.78254, 11.829985], [0.842082, 9.962991, 10.724647], [9.096151, 7.846867, 9.698422], [0.82422, 5.730743, 8.672196], [0.83135, 8.911195, 7.566859], [9.124496, 6.790491, 6.675658], [2.250966, 10.001934, 5.384856]]}}, {"cell": "Σ5(310) tilt boundary with one S", "site": "interstitial, with the grains slid, 8 neighbours at 2.48–2.56 Å and the next at 3.36", "energy_from_the_grain_eV": -3.437, "k_mesh": [3, 3, 2], "energy_eV": -1074876.0452026643, "stress_GPa": [[1.4613, -0.0001, 0.0403], [-0.0001, 0.8898, -0.535], [0.0403, -0.535, 0.1848]], "total_site_moment_bohr_magnetons": 0.0, "start_made_by": "relaxation in the learned potential PET-OMat", "start_angstrom": {"symbols": ["Ta", "Ta", "Ta", "Ta", "Ta", "Ta", "Ta", "Ta", "Ta", "Ta", "Ta", "Ta", "Ta", "Ta", "Ta", "Ta", "Ta", "Ta", "Ta", "Ta", "Ta", "Ta", "Ta", "Ta", "Ta", "Ta", "Ta", "Ta", "Ta", "Ta", "Ta", "Ta", "Ta", "Ta", "Ta", "Ta", "Ta", "Ta", "Ta", "Ta", "Ta", "Ta", "Ta", "Ta", "Ta", "Ta", "Ta", "Ta", "Ta", "Ta", "Ta", "Ta", "Ta", "Ta", "Ta", "Ta", "Ta", "Ta", "Ta", "Ta", "Ta", "Ta", "Ta", "Ta", "Ta", "Ta", "Ta", "Ta", "Ta", "Ta", "Ta", "Ta", "Ta", "Ta", "Ta", "Ta", "Ta", "Ta", "Ta", "Ta", "Ta", "Ta", "Ta", "Ta", "Ta", "Ta", "Ta", "Ta", "Ta", "Ta", "Ta", "Ta", "Ta", "Ta", "Ta", "Ta", "Ta", "Ta", "Ta", "Ta", "Ta", "Ta", "Ta", "Ta", "Ta", "Ta", "Ta", "Ta", "S"], "cell": [[9.9156, 0.0, 0.0], [0.0, 10.45196, 0.0], [0.0, 0.0, 19.384134]], "positions": [[1.942971, 3.047395, 15.065635], [3.326806, 1.02235, 16.379773], [3.385028, 4.110289, 17.258322], [1.756155, 2.072947, 18.357945], [10.023633, -0.077763, 19.349948], [3.430776, 3.045672, 1.03007], [1.795628, 0.946662, 2.091329], [1.808137, 4.094888, 3.086989], [3.39187, 2.006065, 4.160974], [0.978852, 0.516537, 13.986087], [4.049897, 3.730942, 12.760899], [2.403025, 1.631841, 11.85909], [2.391623, 4.812789, 10.763947], [0.710021, 2.70993, 9.717722], [2.337241, 0.583447, 8.728763], [2.309302, 3.807456, 7.622709], [0.701792, 1.663975, 6.735352], [3.68859, 5.024357, 5.370193], [3.600608, 8.257957, 15.058705], [4.982884, 6.240705, 16.387122], [5.037022, 9.326526, 17.241734], [3.398041, 7.285111, 18.366877], [1.75243, 5.164073, 19.37719], [5.057571, 8.248755, 1.028627], [3.426349, 6.185263, 2.134094], [3.44663, 9.321391, 3.068527], [4.967031, 7.301908, 4.218671], [2.636683, 5.736236, 13.991365], [5.705952, 8.958646, 12.75805], [4.056096, 6.863582, 11.854522], [4.059969, 10.032162, 10.760066], [2.381696, 7.933171, 9.718678], [3.99878, 5.839441, 8.714624], [4.023123, 9.04099, 7.601629], [2.350836, 6.953381, 6.76258], [5.481305, 10.062161, 5.360908], [5.240151, 3.050715, 15.068572], [6.632555, 1.022046, 16.372358], [6.69117, 4.10696, 17.259908], [5.057127, 2.065672, 18.347226], [3.403784, -0.077956, 19.352119], [6.75158, 3.040311, 1.017951], [5.08534, 0.93797, 2.049924], [5.121487, 4.082068, 3.026966], [6.878795, 1.895859, 3.99372], [4.295375, 0.50883, 13.99168], [7.35343, 3.734179, 12.767255], [5.714775, 1.629986, 11.859369], [5.702978, 4.809032, 10.753544], [4.005822, 2.698726, 9.752414], [5.679276, 0.594827, 8.709632], [5.620206, 3.839372, 7.716284], [3.956273, 1.618054, 6.789998], [7.105091, 5.008607, 5.346857], [6.913956, 8.25688, 15.053314], [8.286319, 6.241218, 16.391165], [8.338777, 9.328372, 17.246399], [6.703776, 7.282982, 18.365944], [5.057994, 5.156172, 19.386769], [8.374832, 8.251282, 1.042002], [6.743934, 6.182568, 2.149695], [6.730239, 9.312434, 3.035416], [8.251742, 7.395513, 4.247135], [5.929613, 5.742708, 13.983904], [9.012845, 8.955305, 12.745195], [7.3614, 6.863345, 11.851071], [7.357073, 10.037931, 10.744402], [5.692111, 7.93816, 9.717109], [7.328802, 5.83826, 8.715598], [7.335491, 9.043203, 7.574867], [5.706277, 6.926914, 6.73795], [8.746177, 10.224171, 5.345113], [8.559324, 3.04147, 15.066392], [9.943902, 1.021088, 16.383023], [9.998387, 4.110204, 17.25973], [8.362264, 2.070752, 18.348977], [6.702246, -0.087828, 19.332896], [10.052589, 3.065776, 1.036429], [8.465638, 0.927249, 2.03129], [8.42991, 4.084306, 3.079747], [10.05614, 2.072, 4.152984], [7.615905, 0.502556, 13.992097], [0.741398, 3.73615, 12.76298], [9.012756, 1.635775, 11.847343], [9.003582, 4.810669, 10.760399], [7.339637, 2.703076, 9.73734], [8.961904, 0.600053, 8.685222], [8.947203, 3.808204, 7.591791], [7.284005, 1.724018, 6.670217], [0.478455, 4.894192, 5.348515], [0.280797, 8.273729, 15.060618], [1.672134, 6.247563, 16.387587], [1.733429, 9.326421, 17.248953], [0.094691, 7.287658, 18.371687], [8.367946, 5.166622, 19.378108], [1.758734, 8.252507, 1.052521], [10.03298, 6.18576, 2.152088], [0.151985, 9.306025, 3.080694], [1.685661, 7.299467, 4.222771], [9.237653, 5.745037, 13.987688], [2.399307, 8.959965, 12.75838], [0.753275, 6.858677, 11.851963], [0.747251, 10.033986, 10.748252], [8.987938, 7.936053, 9.708119], [0.700505, 5.813872, 8.714659], [0.690888, 9.044337, 7.580143], [9.017257, 6.876511, 6.735092], [2.150372, 10.158268, 5.341027], [5.369523, 3.102226, 5.374172]]}, "relaxed_by_dft_angstrom": {"symbols": ["Ta", "Ta", "Ta", "Ta", "Ta", "Ta", "Ta", "Ta", "Ta", "Ta", "Ta", "Ta", "Ta", "Ta", "Ta", "Ta", "Ta", "Ta", "Ta", "Ta", "Ta", "Ta", "Ta", "Ta", "Ta", "Ta", "Ta", "Ta", "Ta", "Ta", "Ta", "Ta", "Ta", "Ta", "Ta", "Ta", "Ta", "Ta", "Ta", "Ta", "Ta", "Ta", "Ta", "Ta", "Ta", "Ta", "Ta", "Ta", "Ta", "Ta", "Ta", "Ta", "Ta", "Ta", "Ta", "Ta", "Ta", "Ta", "Ta", "Ta", "Ta", "Ta", "Ta", "Ta", "Ta", "Ta", "Ta", "Ta", "Ta", "Ta", "Ta", "Ta", "Ta", "Ta", "Ta", "Ta", "Ta", "Ta", "Ta", "Ta", "Ta", "Ta", "Ta", "Ta", "Ta", "Ta", "Ta", "Ta", "Ta", "Ta", "Ta", "Ta", "Ta", "Ta", "Ta", "Ta", "Ta", "Ta", "Ta", "Ta", "Ta", "Ta", "Ta", "Ta", "Ta", "Ta", "Ta", "Ta", "S"], "cell": [[9.9156, 0.0, 0.0], [0.0, 10.45196, 0.0], [0.0, 0.0, 19.384134]], "positions": [[2.079203, 2.931689, 15.033611], [3.72479, 1.091992, 16.444082], [3.726668, 4.164576, 17.204232], [2.07407, 2.160393, 18.359292], [10.338159, -0.020699, 19.34911], [3.720133, 3.113876, 1.050065], [2.037408, 0.984383, 2.053311], [2.075368, 4.18701, 3.136041], [3.620219, 1.932006, 4.032489], [0.418255, 0.538925, 13.865773], [3.72554, 3.682019, 12.841907], [2.076407, 1.610343, 11.833982], [2.070356, 4.758712, 10.808683], [0.422342, 2.644164, 9.706083], [2.069401, 0.506441, 8.682382], [2.040324, 3.751541, 7.568447], [0.415309, 1.581236, 6.747075], [3.737273, 4.980543, 5.37925], [3.721159, 8.145843, 15.032778], [5.381175, 6.318737, 16.452732], [5.379879, 9.378818, 17.191036], [3.729129, 7.370395, 18.377993], [2.072412, 5.224454, 19.374662], [5.381299, 8.316688, 1.074098], [3.729177, 6.229199, 2.135086], [3.739728, 9.382633, 3.111122], [5.393857, 7.285536, 4.195095], [2.068152, 5.770313, 13.880087], [5.3825, 8.907512, 12.823477], [3.72671, 6.853186, 11.840803], [3.729598, 9.990931, 10.779558], [2.076198, 7.887309, 9.702779], [3.710107, 5.765391, 8.73818], [3.719039, 8.98379, 7.528097], [2.063593, 6.807449, 6.789544], [5.380596, 10.148631, 5.34553], [5.373436, 2.930259, 15.039792], [7.030772, 1.092532, 16.443023], [7.031394, 4.165084, 17.204548], [5.380175, 2.152755, 18.357445], [3.726638, -0.020347, 19.341492], [7.043825, 3.114557, 1.050113], [5.383805, 0.962593, 2.034596], [5.384108, 4.135191, 3.07146], [7.159284, 1.941403, 4.036552], [3.735972, 0.534713, 13.873952], [7.0364, 3.68268, 12.845162], [5.381641, 1.612678, 11.840763], [5.381397, 4.765959, 10.811603], [3.706608, 2.641419, 9.73919], [5.379368, 0.516678, 8.691159], [5.378936, 3.789227, 7.754758], [3.714913, 1.65941, 6.731193], [7.023735, 4.98463, 5.377422], [7.02647, 8.152363, 15.031848], [8.685496, 6.326125, 16.457291], [8.685482, 9.379154, 17.192705], [7.031232, 7.370719, 18.377397], [5.38069, 5.223603, 19.385165], [8.687209, 8.32035, 1.083591], [7.036933, 6.228941, 2.133868], [7.031926, 9.384671, 3.108584], [8.677389, 7.31626, 4.19371], [5.370373, 5.779587, 13.868858], [8.684988, 8.907393, 12.821284], [7.036043, 6.850552, 11.842976], [7.032019, 9.991099, 10.779795], [5.379242, 7.901146, 9.702442], [7.048682, 5.765821, 8.738975], [7.036806, 8.984489, 7.530247], [5.375103, 6.848467, 6.798383], [8.68371, 10.175397, 5.342865], [8.673723, 2.926078, 15.041015], [10.339593, 1.096539, 16.449816], [10.337922, 4.166878, 17.198325], [8.68624, 2.160572, 18.357978], [7.03462, -0.019683, 19.341493], [10.340108, 3.136936, 1.075186], [8.728982, 0.985843, 2.053434], [8.696402, 4.188441, 3.135467], [10.351186, 2.086438, 4.132114], [7.030694, 0.537843, 13.869185], [0.424284, 3.677197, 12.833364], [8.686297, 1.611599, 11.832895], [8.690901, 4.757838, 10.809529], [7.053909, 2.642109, 9.738857], [8.690485, 0.507148, 8.683534], [8.71559, 3.752722, 7.568656], [7.038571, 1.660046, 6.732796], [0.423465, 4.983203, 5.35019], [0.427377, 8.15516, 15.02312], [2.069728, 6.325941, 16.458775], [2.073289, 9.379717, 17.195223], [0.421759, 7.372158, 18.384327], [8.689095, 5.224012, 19.373869], [2.076818, 8.320194, 1.08473], [10.339826, 6.238197, 2.145895], [0.425076, 9.377829, 3.115077], [2.099803, 7.324552, 4.196647], [8.697366, 5.762013, 13.884806], [2.076138, 8.908109, 12.822484], [0.422987, 6.845095, 11.841579], [0.423534, 9.983644, 10.774906], [8.684027, 7.887415, 9.704367], [0.421602, 5.730964, 8.717349], [0.421249, 8.966578, 7.529484], [8.684492, 6.815365, 6.78972], [2.073358, 10.174374, 5.341356], [5.380272, 3.055716, 5.390211]]}}, {"cell": "clean Σ5(210) tilt boundary", "k_mesh": [3, 5, 2], "energy_eV": -835308.8032134116, "stress_GPa": [[0.7953, 0.0157, -0.1755], [0.0157, 1.0416, 0.3076], [-0.1755, 0.3076, 0.9779]], "total_site_moment_bohr_magnetons": 0.0, "start_made_by": "relaxation in the learned potential PET-OMat", "start_angstrom": {"symbols": ["Ta", "Ta", "Ta", "Ta", "Ta", "Ta", "Ta", "Ta", "Ta", "Ta", "Ta", "Ta", "Ta", "Ta", "Ta", "Ta", "Ta", "Ta", "Ta", "Ta", "Ta", "Ta", "Ta", "Ta", "Ta", "Ta", "Ta", "Ta", "Ta", "Ta", "Ta", "Ta", "Ta", "Ta", "Ta", "Ta", "Ta", "Ta", "Ta", "Ta", "Ta", "Ta", "Ta", "Ta", "Ta", "Ta", "Ta", "Ta", "Ta", "Ta", "Ta", "Ta", "Ta", "Ta", "Ta", "Ta", "Ta", "Ta", "Ta", "Ta", "Ta", "Ta", "Ta", "Ta", "Ta", "Ta", "Ta", "Ta", "Ta", "Ta", "Ta", "Ta", "Ta", "Ta", "Ta", "Ta", "Ta", "Ta", "Ta", "Ta", "Ta", "Ta", "Ta", "Ta"], "cell": [[9.9156, 0.0, 0.0], [0.0, 7.390652, -0.0], [-0.110173, -1.354953, 21.16825]], "positions": [[2.331821, 5.720113, 16.46456], [0.707757, 3.437848, 17.27122], [2.367544, 1.198331, 17.72173], [0.707716, -0.966713, 18.577754], [2.358245, 4.180233, 19.387665], [0.709623, 1.94522, 20.054784], [2.362654, -0.242961, 20.779695], [0.817582, 6.259807, 0.418793], [2.470614, 4.071626, 1.143704], [0.821991, 1.836613, 1.810823], [2.47252, 6.983559, 2.620734], [0.812692, 4.818515, 3.476759], [2.47248, 2.578999, 3.927269], [0.848415, 0.296733, 4.733928], [2.388651, 2.924441, 15.149951], [0.732901, 0.554519, 15.19056], [2.448808, 5.698879, 13.828199], [0.764346, 3.420771, 13.027837], [2.407358, 1.151519, 12.613244], [0.765947, 6.351472, 11.695096], [2.420421, 4.150055, 10.894097], [0.759815, 1.866792, 10.304392], [2.41429, -0.334626, 9.503392], [0.772878, 4.865328, 8.585244], [2.41589, 2.596075, 8.170651], [0.731429, 0.317967, 7.370289], [2.447335, 5.462327, 6.007928], [0.791585, 3.092405, 6.048538], [5.637021, 5.720113, 16.46456], [4.012957, 3.437848, 17.27122], [5.672744, 1.198331, 17.72173], [4.012916, -0.966713, 18.577754], [5.663445, 4.180233, 19.387665], [4.014823, 1.94522, 20.054784], [5.667854, -0.242961, 20.779695], [4.122782, 6.259807, 0.418793], [5.775814, 4.071626, 1.143704], [4.127191, 1.836613, 1.810823], [5.77772, 6.983559, 2.620734], [4.117892, 4.818515, 3.476759], [5.77768, 2.578999, 3.927269], [4.153615, 0.296733, 4.733928], [5.693851, 2.924441, 15.149951], [4.038101, 0.554519, 15.19056], [5.754008, 5.698879, 13.828199], [4.069546, 3.420771, 13.027837], [5.712558, 1.151519, 12.613244], [4.071147, 6.351472, 11.695096], [5.725621, 4.150055, 10.894097], [4.065015, 1.866792, 10.304392], [5.71949, -0.334626, 9.503392], [4.078078, 4.865328, 8.585244], [5.72109, 2.596075, 8.170651], [4.036629, 0.317967, 7.370289], [5.752535, 5.462327, 6.007928], [4.096785, 3.092405, 6.048538], [8.942221, 5.720113, 16.46456], [7.318157, 3.437848, 17.27122], [8.977944, 1.198331, 17.72173], [7.318116, -0.966713, 18.577754], [8.968645, 4.180233, 19.387665], [7.320023, 1.94522, 20.054784], [8.973054, -0.242961, 20.779695], [7.427982, 6.259807, 0.418793], [9.081014, 4.071626, 1.143704], [7.432391, 1.836613, 1.810823], [9.08292, 6.983559, 2.620734], [7.423092, 4.818515, 3.476759], [9.08288, 2.578999, 3.927269], [7.458815, 0.296733, 4.733928], [8.999051, 2.924441, 15.149951], [7.343301, 0.554519, 15.19056], [9.059208, 5.698879, 13.828199], [7.374746, 3.420771, 13.027837], [9.017758, 1.151519, 12.613244], [7.376347, 6.351472, 11.695096], [9.030821, 4.150055, 10.894097], [7.370215, 1.866792, 10.304392], [9.02469, -0.334626, 9.503392], [7.383278, 4.865328, 8.585244], [9.02629, 2.596075, 8.170651], [7.341829, 0.317967, 7.370289], [9.057735, 5.462327, 6.007928], [7.401985, 3.092405, 6.048538]]}, "relaxed_by_dft_angstrom": {"symbols": ["Ta", "Ta", "Ta", "Ta", "Ta", "Ta", "Ta", "Ta", "Ta", "Ta", "Ta", "Ta", "Ta", "Ta", "Ta", "Ta", "Ta", "Ta", "Ta", "Ta", "Ta", "Ta", "Ta", "Ta", "Ta", "Ta", "Ta", "Ta", "Ta", "Ta", "Ta", "Ta", "Ta", "Ta", "Ta", "Ta", "Ta", "Ta", "Ta", "Ta", "Ta", "Ta", "Ta", "Ta", "Ta", "Ta", "Ta", "Ta", "Ta", "Ta", "Ta", "Ta", "Ta", "Ta", "Ta", "Ta", "Ta", "Ta", "Ta", "Ta", "Ta", "Ta", "Ta", "Ta", "Ta", "Ta", "Ta", "Ta", "Ta", "Ta", "Ta", "Ta", "Ta", "Ta", "Ta", "Ta", "Ta", "Ta", "Ta", "Ta", "Ta", "Ta", "Ta", "Ta"], "cell": [[9.9156, 0.0, 0.0], [0.0, 7.390652, 0.0], [-0.110173, -1.354953, 21.16825]], "positions": [[2.364726, 5.75536, 16.463257], [0.719216, 3.47511, 17.212908], [2.372584, 1.212873, 17.732911], [0.716067, -0.950375, 18.573926], [2.365039, 4.183487, 19.363281], [0.711628, 1.952813, 20.061091], [2.363083, -0.239271, 20.784407], [0.817154, 6.256117, 0.414081], [2.468608, 4.064034, 1.137398], [0.815198, 1.833359, 1.835207], [2.464169, 6.967221, 2.624562], [0.807653, 4.803973, 3.465577], [2.461021, 2.541736, 3.985581], [0.815511, 0.261486, 4.735232], [2.391079, 2.833322, 15.153283], [0.73687, 0.506057, 15.173899], [2.424393, 5.732761, 13.83112], [0.758031, 3.450797, 13.090516], [2.407962, 1.176406, 12.5863], [0.762352, 6.370511, 11.702015], [2.417459, 4.134384, 10.928939], [0.762777, 1.882463, 10.269549], [2.417885, -0.353665, 9.496474], [0.772275, 4.84044, 8.612188], [2.422205, 2.56605, 8.107973], [0.755844, 0.284086, 7.367368], [2.443366, 5.51079, 6.024589], [0.789157, 3.183525, 6.045205], [5.669926, 5.75536, 16.463257], [4.024416, 3.47511, 17.212908], [5.677784, 1.212873, 17.732911], [4.021267, -0.950375, 18.573926], [5.670239, 4.183487, 19.363281], [4.016828, 1.952813, 20.061091], [5.668283, -0.239271, 20.784407], [4.122354, 6.256117, 0.414081], [5.773808, 4.064034, 1.137398], [4.120398, 1.833359, 1.835207], [5.769369, 6.967221, 2.624562], [4.112853, 4.803973, 3.465577], [5.766221, 2.541736, 3.985581], [4.120711, 0.261486, 4.735232], [5.696279, 2.833322, 15.153283], [4.04207, 0.506057, 15.173899], [5.729593, 5.732761, 13.83112], [4.063231, 3.450797, 13.090516], [5.713162, 1.176406, 12.5863], [4.067552, 6.370511, 11.702015], [5.722659, 4.134384, 10.928939], [4.067977, 1.882463, 10.269549], [5.723085, -0.353665, 9.496474], [4.077475, 4.84044, 8.612188], [5.727405, 2.56605, 8.107973], [4.061044, 0.284086, 7.367368], [5.748566, 5.51079, 6.024589], [4.094357, 3.183525, 6.045205], [8.975126, 5.75536, 16.463257], [7.329616, 3.47511, 17.212908], [8.982984, 1.212873, 17.732911], [7.326467, -0.950375, 18.573926], [8.975439, 4.183487, 19.363281], [7.322028, 1.952813, 20.061091], [8.973483, -0.239271, 20.784407], [7.427554, 6.256117, 0.414081], [9.079008, 4.064034, 1.137398], [7.425598, 1.833359, 1.835207], [9.074569, 6.967221, 2.624562], [7.418053, 4.803973, 3.465577], [9.071421, 2.541736, 3.985581], [7.425911, 0.261486, 4.735232], [9.001479, 2.833322, 15.153283], [7.34727, 0.506057, 15.173899], [9.034793, 5.732761, 13.83112], [7.368431, 3.450797, 13.090516], [9.018362, 1.176406, 12.5863], [7.372752, 6.370511, 11.702015], [9.027859, 4.134384, 10.928939], [7.373177, 1.882463, 10.269549], [9.028285, -0.353665, 9.496474], [7.382675, 4.84044, 8.612188], [9.032605, 2.56605, 8.107973], [7.366244, 0.284086, 7.367368], [9.053766, 5.51079, 6.024589], [7.399557, 3.183525, 6.045205]]}}, {"cell": "Σ5(210) tilt boundary with one S", "site": "interstitial, 8 neighbours at 2.47–2.52 Å and the next at 3.26", "energy_from_the_grain_eV": -2.675, "k_mesh": [3, 5, 2], "energy_eV": -836217.877848455, "stress_GPa": [[-0.4515, 0.0036, -0.2282], [0.0036, -0.0934, 0.2244], [-0.2282, 0.2244, -0.6747]], "total_site_moment_bohr_magnetons": 0.0, "start_made_by": "relaxation in the learned potential PET-OMat", "start_angstrom": {"symbols": ["Ta", "Ta", "Ta", "Ta", "Ta", "Ta", "Ta", "Ta", "Ta", "Ta", "Ta", "Ta", "Ta", "Ta", "Ta", "Ta", "Ta", "Ta", "Ta", "Ta", "Ta", "Ta", "Ta", "Ta", "Ta", "Ta", "Ta", "Ta", "Ta", "Ta", "Ta", "Ta", "Ta", "Ta", "Ta", "Ta", "Ta", "Ta", "Ta", "Ta", "Ta", "Ta", "Ta", "Ta", "Ta", "Ta", "Ta", "Ta", "Ta", "Ta", "Ta", "Ta", "Ta", "Ta", "Ta", "Ta", "Ta", "Ta", "Ta", "Ta", "Ta", "Ta", "Ta", "Ta", "Ta", "Ta", "Ta", "Ta", "Ta", "Ta", "Ta", "Ta", "Ta", "Ta", "Ta", "Ta", "Ta", "Ta", "Ta", "Ta", "Ta", "Ta", "Ta", "Ta", "S"], "cell": [[9.9156, 0.0, 0.0], [0.0, 7.390652, 0.0], [-0.110173, -1.354953, 21.16825]], "positions": [[2.349601, 5.748915, 16.476716], [0.711956, 3.467364, 17.214224], [2.366396, 1.20505, 17.731613], [0.704901, -0.957404, 18.569807], [2.352044, 4.171828, 19.353602], [0.698886, 1.939839, 20.047223], [2.348258, -0.249042, 20.770625], [0.796962, 6.237988, 0.388584], [2.453321, 4.044057, 1.115839], [0.802563, 1.812408, 1.80731], [2.471121, 6.943273, 2.567639], [0.799251, 4.800651, 3.426595], [2.440005, 2.528275, 3.983784], [0.841886, 0.211263, 4.675229], [2.395275, 2.823413, 15.167549], [0.742297, 0.498022, 15.175836], [2.44344, 5.735543, 13.86582], [0.774484, 3.470197, 13.115034], [2.423503, 1.202091, 12.614854], [0.773392, 6.397184, 11.758951], [2.435468, 4.170879, 10.95858], [0.794033, 1.90846, 10.316522], [2.469694, -0.320613, 9.603696], [0.783795, 4.889965, 8.638897], [2.455512, 2.599554, 8.137477], [0.94684, 0.250776, 7.453473], [2.469163, 5.52959, 5.953417], [0.807358, 3.26339, 6.059209], [5.653296, 5.749144, 16.47593], [4.017049, 3.468468, 17.214372], [5.671216, 1.205001, 17.731267], [4.010202, -0.956985, 18.571841], [5.658125, 4.171805, 19.353444], [4.004039, 1.939768, 20.047026], [5.653664, -0.249204, 20.770237], [4.107161, 6.240693, 0.390478], [5.758023, 4.043734, 1.114989], [4.100314, 1.831062, 1.824067], [5.722595, 6.942696, 2.566793], [4.099983, 4.773414, 3.431386], [5.745494, 2.526493, 3.983697], [4.072561, 0.268865, 4.734036], [5.701928, 2.824074, 15.167701], [4.048665, 0.496915, 15.166987], [5.757517, 5.736399, 13.865482], [4.081118, 3.47202, 13.118551], [5.733035, 1.202818, 12.614576], [4.087575, 6.401754, 11.769863], [5.745095, 4.171221, 10.958372], [4.093273, 1.94281, 10.307566], [5.722102, -0.319679, 9.600966], [4.093592, 4.872124, 8.642444], [5.746466, 2.600355, 8.137239], [4.114263, 0.317069, 7.417386], [5.72395, 5.529823, 5.952802], [4.096379, 3.174496, 6.056998], [8.959326, 5.749474, 16.475209], [7.322009, 3.467597, 17.213997], [8.976459, 1.204546, 17.731435], [7.315222, -0.957516, 18.56974], [8.96288, 4.171149, 19.352062], [7.309351, 1.939761, 20.047041], [8.958866, -0.253089, 20.765342], [7.417523, 6.237543, 0.388158], [9.063904, 4.039984, 1.121454], [7.397998, 1.812227, 1.80693], [9.054999, 6.944042, 2.570202], [7.400535, 4.798724, 3.425154], [9.050615, 2.527607, 3.92568], [7.304407, 0.208721, 4.669855], [9.006635, 2.824973, 15.167684], [7.354279, 0.499256, 15.174387], [9.059272, 5.734327, 13.865509], [7.387543, 3.470822, 13.115289], [9.035288, 1.19756, 12.619355], [7.40067, 6.397353, 11.75829], [9.048276, 4.165925, 10.946848], [7.391524, 1.909701, 10.315397], [9.051394, -0.335672, 9.558183], [7.402028, 4.891037, 8.637833], [9.058153, 2.570753, 8.194012], [7.285831, 0.252558, 7.446487], [9.053114, 5.507162, 5.945288], [7.385928, 3.262797, 6.058837], [9.0582, 1.33337, 6.074004]]}, "relaxed_by_dft_angstrom": {"symbols": ["Ta", "Ta", "Ta", "Ta", "Ta", "Ta", "Ta", "Ta", "Ta", "Ta", "Ta", "Ta", "Ta", "Ta", "Ta", "Ta", "Ta", "Ta", "Ta", "Ta", "Ta", "Ta", "Ta", "Ta", "Ta", "Ta", "Ta", "Ta", "Ta", "Ta", "Ta", "Ta", "Ta", "Ta", "Ta", "Ta", "Ta", "Ta", "Ta", "Ta", "Ta", "Ta", "Ta", "Ta", "Ta", "Ta", "Ta", "Ta", "Ta", "Ta", "Ta", "Ta", "Ta", "Ta", "Ta", "Ta", "Ta", "Ta", "Ta", "Ta", "Ta", "Ta", "Ta", "Ta", "Ta", "Ta", "Ta", "Ta", "Ta", "Ta", "Ta", "Ta", "Ta", "Ta", "Ta", "Ta", "Ta", "Ta", "Ta", "Ta", "Ta", "Ta", "Ta", "Ta", "S"], "cell": [[9.9156, 0.0, 0.0], [0.0, 7.390652, 0.0], [-0.110173, -1.354953, 21.16825]], "positions": [[2.363797, 5.736592, 16.471876], [0.719963, 3.462835, 17.214327], [2.373113, 1.200025, 17.733234], [0.716466, -0.962522, 18.572791], [2.365842, 4.172485, 19.352065], [0.713609, 1.94544, 20.0445], [2.366722, -0.247025, 20.771314], [0.816954, 6.250601, 0.38728], [2.467458, 4.051187, 1.121627], [0.832586, 1.816598, 1.793841], [2.48651, 6.956054, 2.581139], [0.807531, 4.813744, 3.413636], [2.463576, 2.555651, 3.993158], [0.870017, 0.256246, 4.690775], [2.394556, 2.82074, 15.16929], [0.739923, 0.495662, 15.164945], [2.425017, 5.726616, 13.855044], [0.763855, 3.448947, 13.124546], [2.417975, 1.183818, 12.605567], [0.763053, 6.377922, 11.752976], [2.419064, 4.147733, 10.967477], [0.793169, 1.887489, 10.327701], [2.454051, -0.343121, 9.564649], [0.770851, 4.882826, 8.653669], [2.446239, 2.614704, 8.130684], [0.891795, 0.28916, 7.455484], [2.449571, 5.530263, 6.023591], [0.756197, 3.235741, 6.072911], [5.670923, 5.737514, 16.471729], [4.025465, 3.464243, 17.214348], [5.677815, 1.200193, 17.732308], [4.020365, -0.961545, 18.569598], [5.666576, 4.172154, 19.351154], [4.014579, 1.943449, 20.049123], [5.659128, -0.24753, 20.770229], [4.118639, 6.242179, 0.399842], [5.767214, 4.051037, 1.119827], [4.115874, 1.83283, 1.836737], [5.73607, 6.954819, 2.575582], [4.10947, 4.788792, 3.450888], [5.751559, 2.553897, 3.991797], [4.108783, 0.287627, 4.732114], [5.696876, 2.820127, 15.168573], [4.04569, 0.495454, 15.167595], [5.722569, 5.725522, 13.854762], [4.065354, 3.453271, 13.120743], [5.713318, 1.184037, 12.604011], [4.071672, 6.378873, 11.738366], [5.729654, 4.147782, 10.966829], [4.075935, 1.914932, 10.286617], [5.70455, -0.341809, 9.560206], [4.082885, 4.846305, 8.6543], [5.722022, 2.616329, 8.129132], [4.081838, 0.336608, 7.385464], [5.744119, 5.530335, 6.018274], [4.095762, 3.227793, 6.054064], [8.975662, 5.744817, 16.479121], [7.330993, 3.463494, 17.213374], [8.983014, 1.199457, 17.72938], [7.324583, -0.962798, 18.572294], [8.974065, 4.169769, 19.351827], [7.315998, 1.944851, 20.043704], [8.971317, -0.246111, 20.762759], [7.422439, 6.249945, 0.384553], [9.07603, 4.053609, 1.112701], [7.399097, 1.81588, 1.791126], [9.072694, 6.951949, 2.553742], [7.411599, 4.812026, 3.41029], [9.066372, 2.570767, 3.865942], [7.349789, 0.249412, 4.674633], [9.003858, 2.818564, 15.169342], [7.351302, 0.495522, 15.163338], [9.031522, 5.711641, 13.867711], [7.366978, 3.448793, 13.12426], [9.02319, 1.176288, 12.618056], [7.378555, 6.378361, 11.751648], [9.031613, 4.146827, 10.967231], [7.359004, 1.888394, 10.325233], [9.033232, -0.341127, 9.591548], [7.393769, 4.885139, 8.650411], [9.041187, 2.597255, 8.260222], [7.267339, 0.295621, 7.439184], [9.055518, 5.498522, 5.870358], [7.435151, 3.236386, 6.070467], [9.05228, 1.357873, 6.075496]]}}, {"cell": "Σ5(210) tilt boundary with one S", "site": "interstitial, with the grains slid, 8 neighbours at 2.40–3.09 Å and the next at 3.82", "energy_from_the_grain_eV": -1.443, "k_mesh": [3, 5, 2], "energy_eV": -836216.4567582164, "stress_GPa": [[0.4101, -0.0078, -0.015], [-0.0078, -0.4689, 0.4056], [-0.015, 0.4056, -2.4455]], "total_site_moment_bohr_magnetons": 0.0, "start_made_by": "relaxation in the learned potential PET-OMat", "start_angstrom": {"symbols": ["Ta", "Ta", "Ta", "Ta", "Ta", "Ta", "Ta", "Ta", "Ta", "Ta", "Ta", "Ta", "Ta", "Ta", "Ta", "Ta", "Ta", "Ta", "Ta", "Ta", "Ta", "Ta", "Ta", "Ta", "Ta", "Ta", "Ta", "Ta", "Ta", "Ta", "Ta", "Ta", "Ta", "Ta", "Ta", "Ta", "Ta", "Ta", "Ta", "Ta", "Ta", "Ta", "Ta", "Ta", "Ta", "Ta", "Ta", "Ta", "Ta", "Ta", "Ta", "Ta", "Ta", "Ta", "Ta", "Ta", "Ta", "Ta", "Ta", "Ta", "Ta", "Ta", "Ta", "Ta", "Ta", "Ta", "Ta", "Ta", "Ta", "Ta", "Ta", "Ta", "Ta", "Ta", "Ta", "Ta", "Ta", "Ta", "Ta", "Ta", "Ta", "Ta", "Ta", "Ta", "S"], "cell": [[9.9156, 0.0, 0.0], [0.0, 7.390652, 0.0], [-0.110173, -1.354953, 21.16825]], "positions": [[1.697219, 5.694927, 16.327579], [0.627633, 3.239658, 17.34281], [2.249409, 0.909383, 17.713734], [0.475628, -1.220828, 18.715], [2.134805, 3.903734, 19.494421], [0.494522, 1.662471, 20.069412], [2.130805, -0.520103, 20.88588], [0.589044, 5.973143, 0.474815], [2.248448, 3.764307, 1.190506], [0.585472, 1.548718, 1.903034], [2.245228, 6.683773, 2.674723], [0.620594, 4.526857, 3.460159], [2.239685, 2.243597, 4.064014], [0.496599, 0.013945, 4.822556], [2.551717, 3.081315, 15.186528], [0.926581, 0.787257, 14.930128], [2.708663, 6.083355, 13.868638], [1.04838, 3.863547, 13.114052], [2.692059, 1.570593, 12.546987], [1.052197, 6.76613, 11.701493], [2.689078, 4.553685, 10.905363], [1.06326, 2.287738, 10.319452], [2.779225, 0.042412, 9.550733], [0.927415, 5.243871, 8.516366], [2.611427, 2.911509, 8.215473], [1.667429, 0.445759, 7.189186], [2.372904, 5.314766, 5.871896], [0.712348, 3.046591, 6.087325], [4.619145, 5.563933, 16.20881], [3.903647, 3.222105, 17.354612], [5.429699, 0.974452, 17.905442], [3.719308, -1.248795, 18.750051], [5.439608, 3.893797, 19.48994], [3.791242, 1.660942, 20.12838], [5.452797, -0.520951, 20.874506], [3.899472, 5.975421, 0.486251], [5.568271, 3.767521, 1.192036], [3.899785, 1.548713, 1.914279], [5.554516, 6.685243, 2.668476], [3.930477, 4.528092, 3.46579], [5.54696, 2.244901, 4.06659], [3.803737, 0.014718, 4.822487], [5.851014, 3.025331, 15.165382], [4.148855, 0.79947, 14.936254], [6.075124, 6.043442, 13.941273], [4.345667, 3.884868, 13.16164], [5.978769, 1.569037, 12.52488], [4.364332, 6.760613, 11.747126], [5.980395, 4.551659, 10.911624], [4.363606, 2.285744, 10.340185], [6.075208, 0.041736, 9.555506], [4.23314, 5.240895, 8.529192], [5.905708, 2.907812, 8.212764], [4.968238, 0.442002, 7.190987], [5.676916, 5.314263, 5.874737], [4.012876, 3.043241, 6.087973], [8.686707, 5.63501, 16.438974], [7.218747, 3.259287, 17.341886], [8.884412, 0.967175, 17.713522], [7.023221, -1.284163, 18.672463], [8.752104, 3.913774, 19.448364], [7.125738, 1.661001, 20.087499], [8.734386, -0.521044, 20.858949], [7.210432, 5.978838, 0.466626], [8.860574, 3.764148, 1.171631], [7.20503, 1.549722, 1.90613], [8.857138, 6.68527, 2.664646], [7.236055, 4.527808, 3.462859], [8.852921, 2.244193, 4.064806], [7.109212, 0.013038, 4.818355], [9.177238, 3.107226, 15.183098], [7.717994, 0.858001, 14.688493], [9.387324, 6.074255, 13.83858], [7.652025, 3.855132, 13.113819], [9.321131, 1.578779, 12.47595], [7.647873, 6.763985, 11.729493], [9.291563, 4.557916, 10.887572], [7.661108, 2.29113, 10.315938], [9.37929, 0.042636, 9.53533], [7.526869, 5.242015, 8.522817], [9.214695, 2.915405, 8.208039], [8.263788, 0.446577, 7.186975], [8.981054, 5.313307, 5.87123], [7.319146, 3.046901, 6.087322], [6.590601, -0.443803, 16.320747]]}, "relaxed_by_dft_angstrom": {"symbols": ["Ta", "Ta", "Ta", "Ta", "Ta", "Ta", "Ta", "Ta", "Ta", "Ta", "Ta", "Ta", "Ta", "Ta", "Ta", "Ta", "Ta", "Ta", "Ta", "Ta", "Ta", "Ta", "Ta", "Ta", "Ta", "Ta", "Ta", "Ta", "Ta", "Ta", "Ta", "Ta", "Ta", "Ta", "Ta", "Ta", "Ta", "Ta", "Ta", "Ta", "Ta", "Ta", "Ta", "Ta", "Ta", "Ta", "Ta", "Ta", "Ta", "Ta", "Ta", "Ta", "Ta", "Ta", "Ta", "Ta", "Ta", "Ta", "Ta", "Ta", "Ta", "Ta", "Ta", "Ta", "Ta", "Ta", "Ta", "Ta", "Ta", "Ta", "Ta", "Ta", "Ta", "Ta", "Ta", "Ta", "Ta", "Ta", "Ta", "Ta", "Ta", "Ta", "Ta", "Ta", "S"], "cell": [[9.9156, 0.0, 0.0], [0.0, 7.390652, 0.0], [-0.110173, -1.354953, 21.16825]], "positions": [[1.57989, 5.689068, 16.297115], [0.656085, 3.200287, 17.387487], [2.281521, 0.912423, 17.681187], [0.507032, -1.226625, 18.75236], [2.174956, 3.888165, 19.496781], [0.525118, 1.657886, 20.063665], [2.152016, -0.513104, 20.902584], [0.611911, 5.971211, 0.468372], [2.272929, 3.778254, 1.19191], [0.610366, 1.562704, 1.885909], [2.267546, 6.699396, 2.660079], [0.637259, 4.53732, 3.466513], [2.261331, 2.285656, 4.015935], [0.53442, 0.023904, 4.810518], [2.53138, 3.183203, 15.216533], [0.905373, 0.885713, 14.940689], [2.67356, 6.099148, 13.838487], [1.013243, 3.834916, 13.103889], [2.666349, 1.578661, 12.557866], [1.038863, 6.757638, 11.686715], [2.67286, 4.551106, 10.904165], [1.040868, 2.279283, 10.335113], [2.763283, 0.027367, 9.556054], [0.943202, 5.223393, 8.510592], [2.608385, 2.900074, 8.261339], [1.603683, 0.432544, 7.205564], [2.372841, 5.255728, 5.866533], [0.72379, 2.924059, 6.101102], [4.411093, 5.63223, 16.123838], [3.998877, 3.239445, 17.361891], [5.444648, 0.937151, 17.869564], [3.71766, -1.251179, 18.761564], [5.450068, 3.889683, 19.545201], [3.805504, 1.654305, 20.130363], [5.471286, -0.516511, 20.887775], [3.926799, 5.981063, 0.49204], [5.593709, 3.770615, 1.196723], [3.922746, 1.558637, 1.897751], [5.577294, 6.701131, 2.654718], [3.948282, 4.540476, 3.474754], [5.574477, 2.284507, 4.023456], [3.832774, 0.026312, 4.810182], [5.923729, 3.201936, 15.155472], [4.187071, 0.897766, 14.947258], [6.065933, 6.043975, 13.901181], [4.316471, 3.859194, 13.132751], [5.962673, 1.563941, 12.530803], [4.345106, 6.750319, 11.722874], [5.958309, 4.560581, 10.885955], [4.348202, 2.285206, 10.360492], [6.044383, 0.019708, 9.552973], [4.232016, 5.227207, 8.513738], [5.887478, 2.905508, 8.251557], [4.934108, 0.438288, 7.182409], [5.683807, 5.259773, 5.873983], [4.023368, 2.937532, 6.093805], [8.672177, 5.642163, 16.469649], [7.182579, 3.218958, 17.451019], [8.910854, 0.924691, 17.666433], [7.034358, -1.295371, 18.700924], [8.785287, 3.911331, 19.469085], [7.14677, 1.642107, 20.087459], [8.765243, -0.527259, 20.876966], [7.241225, 5.975129, 0.478425], [8.884668, 3.773323, 1.176336], [7.235179, 1.561488, 1.889622], [8.880615, 6.69701, 2.652437], [7.258647, 4.539065, 3.473695], [8.876431, 2.283432, 4.020148], [7.145356, 0.0184, 4.803528], [9.094177, 3.229996, 15.245814], [7.661885, 0.917489, 14.734021], [9.379478, 6.087647, 13.835619], [7.653138, 3.845418, 13.043836], [9.304712, 1.578164, 12.4879], [7.641697, 6.762195, 11.708229], [9.281028, 4.56202, 10.869708], [7.638464, 2.274295, 10.331383], [9.358989, 0.014013, 9.534148], [7.532333, 5.230966, 8.508004], [9.206019, 2.906509, 8.256269], [8.207648, 0.441341, 7.189541], [8.990948, 5.257456, 5.871108], [7.335525, 2.933673, 6.101292], [6.541304, -0.517993, 16.298821]]}}, {"cell": "Σ5(210) tilt boundary with one S", "site": "interstitial, with the grains slid, 8 neighbours at 2.37–2.88 Å and the next at 3.68", "energy_from_the_grain_eV": -1.41, "k_mesh": [3, 5, 2], "energy_eV": -836216.4290753627, "stress_GPa": [[1.243, 0.0173, 0.5023], [0.0173, -0.679, 0.4284], [0.5023, 0.4284, -2.4088]], "total_site_moment_bohr_magnetons": 0.0, "start_made_by": "relaxation in the learned potential PET-OMat", "start_angstrom": {"symbols": ["Ta", "Ta", "Ta", "Ta", "Ta", "Ta", "Ta", "Ta", "Ta", "Ta", "Ta", "Ta", "Ta", "Ta", "Ta", "Ta", "Ta", "Ta", "Ta", "Ta", "Ta", "Ta", "Ta", "Ta", "Ta", "Ta", "Ta", "Ta", "Ta", "Ta", "Ta", "Ta", "Ta", "Ta", "Ta", "Ta", "Ta", "Ta", "Ta", "Ta", "Ta", "Ta", "Ta", "Ta", "Ta", "Ta", "Ta", "Ta", "Ta", "Ta", "Ta", "Ta", "Ta", "Ta", "Ta", "Ta", "Ta", "Ta", "Ta", "Ta", "Ta", "Ta", "Ta", "Ta", "Ta", "Ta", "Ta", "Ta", "Ta", "Ta", "Ta", "Ta", "Ta", "Ta", "Ta", "Ta", "Ta", "Ta", "Ta", "Ta", "Ta", "Ta", "Ta", "Ta", "S"], "cell": [[9.9156, 0.0, 0.0], [0.0, 7.390652, 0.0], [-0.110173, -1.354953, 21.16825]], "positions": [[2.012909, 5.617265, 16.408309], [0.608873, 3.264185, 17.34139], [2.270299, 0.968656, 17.710865], [0.412187, -1.267385, 18.66699], [2.135162, 3.925485, 19.448647], [0.512308, 1.676315, 20.096146], [2.124501, -0.50907, 20.854848], [0.598817, 5.991666, 0.463875], [2.25173, 3.777148, 1.172721], [0.598337, 1.560828, 1.905164], [2.251759, 6.697514, 2.663325], [0.632894, 4.539982, 3.464067], [2.251626, 2.254994, 4.061366], [0.50674, 0.023625, 4.817314], [2.593871, 3.08495, 15.176137], [1.149617, 0.845392, 14.649634], [2.810691, 6.058941, 13.842419], [1.071476, 3.84303, 13.111721], [2.743412, 1.565656, 12.461937], [1.064896, 6.749268, 11.726608], [2.70868, 4.543191, 10.886871], [1.074724, 2.276684, 10.307399], [2.790689, 0.028628, 9.53152], [0.939259, 5.231608, 8.526979], [2.627624, 2.906264, 8.204861], [1.657321, 0.446173, 7.191623], [2.385713, 5.322038, 5.874841], [0.725993, 3.053922, 6.084884], [5.036826, 5.696726, 16.340003], [3.925172, 3.258817, 17.344595], [5.522289, 0.927236, 17.73956], [3.76502, -1.214506, 18.693903], [5.433519, 3.921399, 19.491603], [3.793433, 1.673339, 20.073526], [5.43362, -0.50926, 20.877882], [3.894459, 5.987995, 0.472233], [5.553409, 3.778262, 1.191998], [3.894327, 1.559336, 1.900898], [5.555536, 6.696554, 2.672315], [3.932974, 4.539114, 3.461334], [5.554237, 2.254684, 4.060526], [3.810057, 0.024409, 4.820794], [5.87678, 3.078687, 15.181238], [4.265298, 0.769805, 14.934204], [6.060267, 6.058777, 13.890501], [4.384172, 3.848666, 13.11033], [6.024775, 1.550043, 12.553124], [4.386627, 6.750086, 11.703873], [6.022651, 4.540178, 10.908066], [4.39542, 2.271914, 10.31525], [6.104845, 0.027623, 9.550756], [4.257571, 5.232212, 8.521071], [5.940135, 2.900657, 8.213261], [4.975941, 0.443351, 7.195348], [5.692606, 5.322787, 5.875541], [4.034931, 3.051734, 6.084354], [8.061959, 5.503573, 16.26166], [7.188043, 3.202509, 17.361103], [8.724595, 0.984308, 17.941078], [7.024086, -1.234439, 18.73099], [8.738193, 3.91212, 19.480937], [7.089511, 1.677084, 20.142677], [8.754416, -0.510604, 20.872126], [7.205289, 5.987904, 0.484457], [8.875552, 3.781565, 1.195311], [7.207442, 1.55995, 1.912088], [8.864914, 6.698066, 2.666606], [7.24305, 4.540708, 3.467028], [8.861415, 2.255833, 4.063776], [7.116778, 0.025124, 4.820861], [9.173631, 3.001806, 15.16395], [7.467426, 0.771451, 14.957601], [9.414203, 6.03568, 13.942012], [7.682453, 3.867345, 13.158388], [9.310231, 1.556698, 12.516632], [7.694895, 6.745898, 11.753598], [9.312232, 4.537893, 10.912669], [7.692222, 2.269919, 10.337898], [9.39976, 0.028518, 9.55227], [7.56005, 5.229672, 8.532438], [9.233407, 2.898307, 8.210277], [8.275255, 0.440809, 7.196791], [8.995995, 5.32286, 5.878009], [7.335103, 3.049752, 6.085461], [-0.01244, -0.351509, 16.319417]]}, "relaxed_by_dft_angstrom": {"symbols": ["Ta", "Ta", "Ta", "Ta", "Ta", "Ta", "Ta", "Ta", "Ta", "Ta", "Ta", "Ta", "Ta", "Ta", "Ta", "Ta", "Ta", "Ta", "Ta", "Ta", "Ta", "Ta", "Ta", "Ta", "Ta", "Ta", "Ta", "Ta", "Ta", "Ta", "Ta", "Ta", "Ta", "Ta", "Ta", "Ta", "Ta", "Ta", "Ta", "Ta", "Ta", "Ta", "Ta", "Ta", "Ta", "Ta", "Ta", "Ta", "Ta", "Ta", "Ta", "Ta", "Ta", "Ta", "Ta", "Ta", "Ta", "Ta", "Ta", "Ta", "Ta", "Ta", "Ta", "Ta", "Ta", "Ta", "Ta", "Ta", "Ta", "Ta", "Ta", "Ta", "Ta", "Ta", "Ta", "Ta", "Ta", "Ta", "Ta", "Ta", "Ta", "Ta", "Ta", "Ta", "S"], "cell": [[9.9156, 0.0, 0.0], [0.0, 7.390652, 0.0], [-0.110173, -1.354953, 21.16825]], "positions": [[1.784571, 5.498924, 16.284723], [0.59364, 3.203303, 17.429359], [2.246054, 0.874355, 17.628352], [0.377204, -1.282614, 18.670191], [2.118742, 3.915287, 19.488931], [0.497267, 1.672274, 20.109466], [2.111898, -0.520615, 20.85396], [0.588103, 5.990045, 0.471169], [2.247016, 3.781324, 1.175036], [0.598872, 1.567895, 1.888863], [2.252537, 6.707439, 2.652135], [0.631653, 4.549887, 3.477867], [2.257288, 2.291443, 4.011915], [0.531945, 0.028756, 4.809327], [2.642955, 3.143947, 15.203316], [1.140572, 0.933814, 14.629684], [2.826566, 6.075216, 13.835234], [1.113159, 3.861958, 13.080896], [2.772268, 1.591628, 12.456491], [1.095122, 6.770668, 11.705446], [2.72984, 4.566947, 10.869825], [1.082905, 2.286898, 10.319598], [2.803914, 0.019984, 9.536799], [0.970187, 5.229443, 8.513403], [2.63716, 2.909396, 8.252267], [1.611551, 0.437093, 7.200936], [2.386763, 5.261211, 5.869527], [0.743154, 2.932297, 6.10019], [4.890369, 5.65765, 16.289], [3.932482, 3.221896, 17.419522], [5.513588, 0.877183, 17.693823], [3.712287, -1.251328, 18.685957], [5.418365, 3.901407, 19.517967], [3.780574, 1.647947, 20.054749], [5.405802, -0.513997, 20.881895], [3.884337, 5.988419, 0.471184], [5.541342, 3.782353, 1.198381], [3.890195, 1.5639, 1.877499], [5.548588, 6.709911, 2.664197], [3.926958, 4.547359, 3.46697], [5.561751, 2.291285, 4.010138], [3.831298, 0.035724, 4.817054], [5.906667, 3.200289, 15.182419], [4.30944, 0.842417, 14.923124], [6.111425, 6.072528, 13.910013], [4.413205, 3.844334, 13.084167], [6.047068, 1.560532, 12.566136], [4.422786, 6.759018, 11.709817], [6.037617, 4.560072, 10.898674], [4.407511, 2.276943, 10.328587], [6.11405, 0.023222, 9.564008], [4.288326, 5.224502, 8.506643], [5.952054, 2.90432, 8.259628], [4.939672, 0.43387, 7.211277], [5.686354, 5.263566, 5.870239], [4.045052, 2.923917, 6.090565], [8.028561, 5.498178, 16.303737], [7.184469, 3.163959, 17.402942], [8.691591, 0.954462, 17.97776], [6.994356, -1.260624, 18.756911], [8.715526, 3.905539, 19.513278], [7.060667, 1.670894, 20.161051], [8.740153, -0.506406, 20.890377], [7.196717, 5.988795, 0.494481], [8.867808, 3.788106, 1.20797], [7.202456, 1.566468, 1.895474], [8.862256, 6.713575, 2.656247], [7.237921, 4.552429, 3.477589], [8.873091, 2.288715, 4.025502], [7.133941, 0.036889, 4.815218], [9.240108, 3.187946, 15.174734], [7.575054, 0.847058, 14.981384], [9.448603, 6.063221, 13.92994], [7.713043, 3.85967, 13.108929], [9.336412, 1.587896, 12.510938], [7.718794, 6.751751, 11.746694], [9.334203, 4.568899, 10.893082], [7.704244, 2.282065, 10.362642], [9.397049, 0.020541, 9.549196], [7.578064, 5.229158, 8.515111], [9.22984, 2.906402, 8.253845], [8.252435, 0.442861, 7.190497], [8.999621, 5.268144, 5.880129], [7.344513, 2.941254, 6.091012], [-0.044894, -0.25891, 16.303444]]}}], "run_times": ["r²SCAN equation of state in the DFT code (1 atoms): 13 s on 16 vCPUs (Intel Xeon).", "vibrations with the learned potential PET-OMat (128 atoms): 99 s on 16 vCPUs (AMD EPYC).", "search for sites, and vibrations, with the learned potential PET-OMat, 4 runs (80 to 128 atoms): 194 to 446 s each on 16 vCPUs (AMD EPYC).", "r²SCAN relaxation, 12 runs (80 to 129 atoms): 41 to 3,552 s each on 16 vCPUs (AMD EPYC, Intel Xeon).", "r²SCAN relaxation (128 atoms): 439 s on 60 vCPUs (AMD EPYC).", "search for the boundary's structure with the learned potential PET-OMat, 3 runs (80 to 108 atoms): 35 to 61 s each on 16 vCPUs (AMD EPYC)."]}